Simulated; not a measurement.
{"material": "V in Ti at 600 K", "family": "solutes at the grain boundaries of liners, plugs and other chip metals", "design": {"metal": "Ti", "solute": "V", "kelvin": 600}, "subject": "A solute's segregation to high-angle grain boundaries of a metal", "method": "The DFT code: r²SCAN with PAW at 420 eV and Gaussian smearing of 0.2 eV, extrapolated to none, with spin where the host is Co, and a starting spin on solutes that may keep one. One solute lies in a crystal of 96 to 128 atoms, or at one of three high-angle boundaries in a periodic bicrystal of 80 to 112. The learned potential PET-OMat (or PET-MAD, for Ti, and for O and F in Co, Mo and W) picks up to four sites at each, and DFT relaxes them. The boundaries' widths, the harmonic vibrations and the thermal expansion come from such a potential. White and Coghlan's isotherm combines the sites. Each energy is corrected, from DFT's stress, for the strain that the cell would release if the grain could swell or the boundary widen. The boundary's stiffness is the potential's.", "check_against_measurements": {"summary": "No usable free energy of one solute was found measured in any of these metals, so the checks are on others. On fourteen pairs in Cu, Ni, Al, Pt and Nb, the change between two solutes was 0.28 eV off, against 0.46 for predicting no change, and on ten in Fe it was 0.55 against 0.35, mostly since P and S were 1.1 and 0.7 eV too strong, with nearly every large change in the right direction. The measured values were about 0.6 of ours, so the error grows with the strength. Four pairs in hcp metals were checked, which is too few for a verdict. Ca and Y in Mg (−0.37 and −0.25 eV) were near the −0.32 and −0.27 that we derived from single boundaries' profiles (Mouhib 2024, whose own value from the peak is about −0.16, and Robson 2016). Co and Cr in Zr were too strong by 1.2 and 0.5 eV, against tracer diffusion's −0.07 and 0 (Corvalán Moya 2007), and the cause is unchecked. In an as-grown Ru film, which needn't be at equilibrium, one impurity that segregates in our calculation wasn't enriched at the boundaries (Wang and co-workers). Nothing checks the deepest site or the added volume, and the clean boundaries' energies, which the reports print, failed a check against hot metals, by threefold in W and Mo.", "properties": {"free energy of segregation to the boundaries": {"bar": "unchecked", "least_change_taken_as_resolved": "0.7 eV"}}, "failed": {"a clean boundary's energy": "an error in a change of 0.60 in the logarithm, against a bar of 0.30 and 0.50 for predicting no change"}}, "limits": "Three ordered boundaries stand for a polycrystal's. The sites fill independently, so solutes neither attract nor repel one another, beyond their own images 5 to 10 Å away. Whether the solute would dissolve or precipitate isn't tested. A site is set aside if the boundary rebuilds around it and stays so without the solute. In the small cell one grain can slide about 1 Å towards a solute. Such sites are kept, and their number is rough. A solute with no preference comes out near −0.05 eV, since the sites that are counted can make several monolayers. The boundaries in Ti, hcp Co and Au include twins or other boundaries of low energy, since some that are more general rebuild in the potential. r²SCAN in the DFT code gives hcp Co a fault of −75 mJ/m², against a measured 27 (Korner 1983), and magnetises Pd, which is held nonmagnetic here. The causes are unchecked. A solute with spin starts from one state in each cell, and no lower one is sought. In test cells of non-magnetic metals, of which only Cu's had a grain boundary, other starts lowered none by more than 0.13 eV, except Co in Au (0.7 eV). At the twist boundaries of Ti and hcp Co, the k-mesh lacks some of the cell's symmetry along its long axis, which the DFT code may warn of. The effect wasn't measured.", "values": [{"property": "volume that one dissolved atom adds", "value": -2.338, "unit": "Å³"}, {"property": "free energy of segregation to the boundaries", "value": -0.305, "unit": "eV"}, {"property": "segregation energy at the deepest site that was calculated", "value": -0.448, "unit": "eV"}], "free_energy_of_segregation_eV_by_kelvin": {"400": -0.311, "500": -0.307, "600": -0.305, "700": -0.306, "800": -0.31, "900": -0.315}, "report": "Ti is hcp here, with a = 2.935 Å, c = 4.637 Å and a bulk modulus of 118 GPa.\nIn the grain, V (in place of one Ti, 12 neighbours at 2.85–2.92 Å and the next at 4.12, +1.7 µB) changes the volume by -2.34 Å³, or -14% of one Ti atom's. The learned potential PET-MAD relaxed that cell, and r²SCAN relaxed it further.\nThe energy to move one V from the grain to each site, without vibrations, so that a negative one attracts it. The learned potential PET-MAD picked and first relaxed these sites, and r²SCAN in the DFT code relaxed them further wherever its forces asked for that. A site's number names a place in that clean boundary, and is the same for every solute in this metal. Its count can take in other sites that are nearly alike.\n  Σ13(31-40) tilt, clean 0.84 J/m² at 0 K:\n    -0.45 eV, counted as 6.1 sites/nm² (in place of one Ti, 0.1 Å from site 1, 3 neighbours at 2.27–2.59 Å and the next at 2.83, +1.1 µB)\n    -0.40 eV, counted as 2.0 sites/nm² (in place of one Ti, 0.2 Å from site 4, 3 neighbours at 2.30–2.59 Å and the next at 2.84, +1.2 µB)\n    -0.40 eV, counted as 2.0 sites/nm² (in place of one Ti, 0.2 Å from site 8, 12 neighbours at 2.22–3.33 Å and the next at 3.69, +0.8 µB)\n  (10-11) twin, clean 0.12 J/m² at 0 K:\n    -0.11 eV, counted as 6.4 sites/nm² (in place of one Ti, 0.0 Å from site 2, with like sites only 2.94 Å apart, 11 neighbours at 2.64–2.94 Å and the next at 3.98, +1.4 µB)\n    -0.06 eV, counted as 12.9 sites/nm² (in place of one Ti, 0.1 Å from site 5, with like sites only 2.82 Å apart, 12 neighbours at 2.67–3.05 Å and the next at 4.00, +1.7 µB)\n    -0.06 eV, counted as 32.2 sites/nm² (in place of one Ti, 0.1 Å from site 7, with like sites only 2.94 Å apart, 12 neighbours at 2.79–2.99 Å and the next at 3.94, +1.7 µB)\n  Σ7(0001) twist, clean 0.39 J/m² at 0 K:\n    -0.26 eV, counted as 23.0 sites/nm² (in place of one Ti, 0.1 Å from site 3, with like sites only 2.95 Å apart, 12 neighbours at 2.66–3.25 Å and the next at 3.84, +1.8 µB)\n    -0.12 eV, counted as 7.7 sites/nm² (in place of one Ti, 0.0 Å from site 5, 12 neighbours at 2.82–2.97 Å and the next at 4.06, +1.8 µB)\n    -0.10 eV, counted as 26.8 sites/nm² (in place of one Ti, 0.0 Å from site 6, with like sites only 2.92 Å apart, 12 neighbours at 2.80–2.98 Å and the next at 4.07, +1.7 µB)\nTo the three boundaries together, at 600 K and a quarter of a monolayer, the free energy of segregation is -0.31 eV. It would be -0.32 without the vibrations and thermal expansion, which are the learned potential's, on the structures that it relaxed.", "cells": [{"cell": "clean grain", "k_mesh": [5, 5, 4], "energy_eV": -240419.26746947475, "stress_GPa": [[-0.0823, -0.0, 0.0], [-0.0, -0.0823, 0.0], [0.0, 0.0, -0.0944]], "total_site_moment_bohr_magnetons": 0.0, "start_made_by": "the ideal lattice", "start_angstrom": {"symbols": ["Ti", "Ti", "Ti", "Ti", "Ti", "Ti", "Ti", "Ti", "Ti", "Ti", "Ti", "Ti", "Ti", "Ti", "Ti", "Ti", "Ti", "Ti", "Ti", "Ti", "Ti", "Ti", "Ti", "Ti", "Ti", "Ti", "Ti", "Ti", "Ti", "Ti", "Ti", "Ti", "Ti", "Ti", "Ti", "Ti", "Ti", "Ti", "Ti", "Ti", "Ti", "Ti", "Ti", "Ti", "Ti", "Ti", "Ti", "Ti", "Ti", "Ti", "Ti", "Ti", "Ti", "Ti", "Ti", "Ti", "Ti", "Ti", "Ti", "Ti", "Ti", "Ti", "Ti", "Ti", "Ti", "Ti", "Ti", "Ti", "Ti", "Ti", "Ti", "Ti", "Ti", "Ti", "Ti", "Ti", "Ti", "Ti", "Ti", "Ti", "Ti", "Ti", "Ti", "Ti", "Ti", "Ti", "Ti", "Ti", "Ti", "Ti", "Ti", "Ti", "Ti", "Ti", "Ti", "Ti"], "cell": [[11.7404, 0.0, 0.0], [-5.8702, 10.167485, 0.0], [0.0, 0.0, 13.9107]], "positions": [[0.0, 0.0, 0.0], [0.0, 1.694581, 2.31845], [0.0, 0.0, 4.6369], [0.0, 1.694581, 6.95535], [0.0, 0.0, 9.2738], [0.0, 1.694581, 11.59225], [-1.46755, 2.541871, 0.0], [-1.46755, 4.236452, 2.31845], [-1.46755, 2.541871, 4.6369], [-1.46755, 4.236452, 6.95535], [-1.46755, 2.541871, 9.2738], [-1.46755, 4.236452, 11.59225], [-2.9351, 5.083742, 0.0], [-2.9351, 6.778323, 2.31845], [-2.9351, 5.083742, 4.6369], [-2.9351, 6.778323, 6.95535], [-2.9351, 5.083742, 9.2738], [-2.9351, 6.778323, 11.59225], [-4.40265, 7.625613, 0.0], [-4.40265, 9.320194, 2.31845], [-4.40265, 7.625613, 4.6369], [-4.40265, 9.320194, 6.95535], [-4.40265, 7.625613, 9.2738], [-4.40265, 9.320194, 11.59225], [2.9351, 0.0, 0.0], [2.9351, 1.694581, 2.31845], [2.9351, 0.0, 4.6369], [2.9351, 1.694581, 6.95535], [2.9351, 0.0, 9.2738], [2.9351, 1.694581, 11.59225], [1.46755, 2.541871, 0.0], [1.46755, 4.236452, 2.31845], [1.46755, 2.541871, 4.6369], [1.46755, 4.236452, 6.95535], [1.46755, 2.541871, 9.2738], [1.46755, 4.236452, 11.59225], [0.0, 5.083742, 0.0], [0.0, 6.778323, 2.31845], [0.0, 5.083742, 4.6369], [0.0, 6.778323, 6.95535], [0.0, 5.083742, 9.2738], [0.0, 6.778323, 11.59225], [-1.46755, 7.625613, 0.0], [-1.46755, 9.320194, 2.31845], [-1.46755, 7.625613, 4.6369], [-1.46755, 9.320194, 6.95535], [-1.46755, 7.625613, 9.2738], [-1.46755, 9.320194, 11.59225], [5.8702, 0.0, 0.0], [5.8702, 1.694581, 2.31845], [5.8702, 0.0, 4.6369], [5.8702, 1.694581, 6.95535], [5.8702, 0.0, 9.2738], [5.8702, 1.694581, 11.59225], [4.40265, 2.541871, 0.0], [4.40265, 4.236452, 2.31845], [4.40265, 2.541871, 4.6369], [4.40265, 4.236452, 6.95535], [4.40265, 2.541871, 9.2738], [4.40265, 4.236452, 11.59225], [2.9351, 5.083742, 0.0], [2.9351, 6.778323, 2.31845], [2.9351, 5.083742, 4.6369], [2.9351, 6.778323, 6.95535], [2.9351, 5.083742, 9.2738], [2.9351, 6.778323, 11.59225], [1.46755, 7.625613, 0.0], [1.46755, 9.320194, 2.31845], [1.46755, 7.625613, 4.6369], [1.46755, 9.320194, 6.95535], [1.46755, 7.625613, 9.2738], [1.46755, 9.320194, 11.59225], [8.8053, 0.0, 0.0], [8.8053, 1.694581, 2.31845], [8.8053, 0.0, 4.6369], [8.8053, 1.694581, 6.95535], [8.8053, 0.0, 9.2738], [8.8053, 1.694581, 11.59225], [7.33775, 2.541871, 0.0], [7.33775, 4.236452, 2.31845], [7.33775, 2.541871, 4.6369], [7.33775, 4.236452, 6.95535], [7.33775, 2.541871, 9.2738], [7.33775, 4.236452, 11.59225], [5.8702, 5.083742, 0.0], [5.8702, 6.778323, 2.31845], [5.8702, 5.083742, 4.6369], [5.8702, 6.778323, 6.95535], [5.8702, 5.083742, 9.2738], [5.8702, 6.778323, 11.59225], [4.40265, 7.625613, 0.0], [4.40265, 9.320194, 2.31845], [4.40265, 7.625613, 4.6369], [4.40265, 9.320194, 6.95535], [4.40265, 7.625613, 9.2738], [4.40265, 9.320194, 11.59225]]}, "relaxed_by_dft_angstrom": {"symbols": ["Ti", "Ti", "Ti", "Ti", "Ti", "Ti", "Ti", "Ti", "Ti", "Ti", "Ti", "Ti", "Ti", "Ti", "Ti", "Ti", "Ti", "Ti", "Ti", "Ti", "Ti", "Ti", "Ti", "Ti", "Ti", "Ti", "Ti", "Ti", "Ti", "Ti", "Ti", "Ti", "Ti", "Ti", "Ti", "Ti", "Ti", "Ti", "Ti", "Ti", "Ti", "Ti", "Ti", "Ti", "Ti", "Ti", "Ti", "Ti", "Ti", "Ti", "Ti", "Ti", "Ti", "Ti", "Ti", "Ti", "Ti", "Ti", "Ti", "Ti", "Ti", "Ti", "Ti", "Ti", "Ti", "Ti", "Ti", "Ti", "Ti", "Ti", "Ti", "Ti", "Ti", "Ti", "Ti", "Ti", "Ti", "Ti", "Ti", "Ti", "Ti", "Ti", "Ti", "Ti", "Ti", "Ti", "Ti", "Ti", "Ti", "Ti", "Ti", "Ti", "Ti", "Ti", "Ti", "Ti"], "cell": [[11.7404, 0.0, 0.0], [-5.8702, 10.167485, 0.0], [0.0, 0.0, 13.9107]], "positions": [[-0.0, -0.0, -0.0], [0.0, 1.694581, 2.31845], [-0.0, -0.0, 4.6369], [0.0, 1.694581, 6.95535], [-0.0, -0.0, 9.2738], [0.0, 1.694581, 11.59225], [-1.46755, 2.541871, -0.0], [-1.46755, 4.236452, 2.31845], [-1.46755, 2.541871, 4.6369], [-1.46755, 4.236452, 6.95535], [-1.46755, 2.541871, 9.2738], [-1.46755, 4.236452, 11.59225], [-2.9351, 5.083742, -0.0], [-2.9351, 6.778323, 2.31845], [-2.9351, 5.083742, 4.6369], [-2.9351, 6.778323, 6.95535], [-2.9351, 5.083742, 9.2738], [-2.9351, 6.778323, 11.59225], [-4.40265, 7.625613, -0.0], [-4.40265, 9.320194, 2.31845], [-4.40265, 7.625613, 4.6369], [-4.40265, 9.320194, 6.95535], [-4.40265, 7.625613, 9.2738], [-4.40265, 9.320194, 11.59225], [2.9351, -0.0, -0.0], [2.9351, 1.694581, 2.31845], [2.9351, -0.0, 4.6369], [2.9351, 1.694581, 6.95535], [2.9351, -0.0, 9.2738], [2.9351, 1.694581, 11.59225], [1.46755, 2.541871, -0.0], [1.46755, 4.236452, 2.31845], [1.46755, 2.541871, 4.6369], [1.46755, 4.236452, 6.95535], [1.46755, 2.541871, 9.2738], [1.46755, 4.236452, 11.59225], [-0.0, 5.083742, -0.0], [-0.0, 6.778323, 2.31845], [-0.0, 5.083742, 4.6369], [-0.0, 6.778323, 6.95535], [-0.0, 5.083742, 9.2738], [-0.0, 6.778323, 11.59225], [-1.46755, 7.625613, -0.0], [-1.46755, 9.320194, 2.31845], [-1.46755, 7.625613, 4.6369], [-1.46755, 9.320194, 6.95535], [-1.46755, 7.625613, 9.2738], [-1.46755, 9.320194, 11.59225], [5.8702, -0.0, -0.0], [5.8702, 1.694581, 2.31845], [5.8702, -0.0, 4.6369], [5.8702, 1.694581, 6.95535], [5.8702, -0.0, 9.2738], [5.8702, 1.694581, 11.59225], [4.40265, 2.541871, -0.0], [4.40265, 4.236452, 2.31845], [4.40265, 2.541871, 4.6369], [4.40265, 4.236452, 6.95535], [4.40265, 2.541871, 9.2738], [4.40265, 4.236452, 11.59225], [2.9351, 5.083742, -0.0], [2.9351, 6.778323, 2.31845], [2.9351, 5.083742, 4.6369], [2.9351, 6.778323, 6.95535], [2.9351, 5.083742, 9.2738], [2.9351, 6.778323, 11.59225], [1.46755, 7.625613, -0.0], [1.46755, 9.320194, 2.31845], [1.46755, 7.625613, 4.6369], [1.46755, 9.320194, 6.95535], [1.46755, 7.625613, 9.2738], [1.46755, 9.320194, 11.59225], [8.8053, -0.0, -0.0], [8.8053, 1.694581, 2.31845], [8.8053, -0.0, 4.6369], [8.8053, 1.694581, 6.95535], [8.8053, -0.0, 9.2738], [8.8053, 1.694581, 11.59225], [7.33775, 2.541871, -0.0], [7.33775, 4.236452, 2.31845], [7.33775, 2.541871, 4.6369], [7.33775, 4.236452, 6.95535], [7.33775, 2.541871, 9.2738], [7.33775, 4.236452, 11.59225], [5.8702, 5.083742, -0.0], [5.8702, 6.778323, 2.31845], [5.8702, 5.083742, 4.6369], [5.8702, 6.778323, 6.95535], [5.8702, 5.083742, 9.2738], [5.8702, 6.778323, 11.59225], [4.40265, 7.625613, -0.0], [4.40265, 9.320194, 2.31845], [4.40265, 7.625613, 4.6369], [4.40265, 9.320194, 6.95535], [4.40265, 7.625613, 9.2738], [4.40265, 9.320194, 11.59225]]}}, {"cell": "grain with one V", "site": "in place of one Ti, 12 neighbours at 2.85–2.92 Å and the next at 4.12, +1.7 µB", "energy_from_the_grain_eV": 0.0, "dft_version": "0.2.0", "k_mesh": [5, 5, 4], "energy_eV": -240831.51213152983, "stress_GPa": [[0.093, 0.0, -0.0], [0.0, 0.093, -0.0], [-0.0, -0.0, 0.0514]], "total_site_moment_bohr_magnetons": 1.1, "start_made_by": "relaxation in the learned potential PET-MAD", "start_angstrom": {"symbols": ["V", "Ti", "Ti", "Ti", "Ti", "Ti", "Ti", "Ti", "Ti", "Ti", "Ti", "Ti", "Ti", "Ti", "Ti", "Ti", "Ti", "Ti", "Ti", "Ti", "Ti", "Ti", "Ti", "Ti", "Ti", "Ti", "Ti", "Ti", "Ti", "Ti", "Ti", "Ti", "Ti", "Ti", "Ti", "Ti", "Ti", "Ti", "Ti", "Ti", "Ti", "Ti", "Ti", "Ti", "Ti", "Ti", "Ti", "Ti", "Ti", "Ti", "Ti", "Ti", "Ti", "Ti", "Ti", "Ti", "Ti", "Ti", "Ti", "Ti", "Ti", "Ti", "Ti", "Ti", "Ti", "Ti", "Ti", "Ti", "Ti", "Ti", "Ti", "Ti", "Ti", "Ti", "Ti", "Ti", "Ti", "Ti", "Ti", "Ti", "Ti", "Ti", "Ti", "Ti", "Ti", "Ti", "Ti", "Ti", "Ti", "Ti", "Ti", "Ti", "Ti", "Ti", "Ti", "Ti"], "cell": [[11.7404, 0.0, 0.0], [-5.8702, 10.167485, 0.0], [0.0, 0.0, 13.9107]], "positions": [[0.000944, 0.003896, 0.004883], [0.000944, 1.657891, 2.293766], [0.000944, 0.003896, 4.648455], [0.000944, 1.705917, 6.960233], [0.000944, 0.003896, 9.272011], [0.000944, 1.657891, 11.6267], [-1.451466, 2.501612, 0.004883], [-1.461595, 4.235035, 2.316633], [-1.464018, 2.545222, 4.636134], [-1.469669, 4.239324, 6.960233], [-1.464018, 2.545222, 9.284332], [-1.461595, 4.235035, 11.603833], [-2.93844, 5.085165, 0.004883], [-2.936251, 6.789215, 2.316633], [-2.932242, 5.088743, 4.635846], [-2.936574, 6.780079, 6.960233], [-2.932242, 5.088743, 9.28462], [-2.936251, 6.789215, 11.603833], [-4.432376, 7.664699, 0.004883], [-4.436855, 9.344384, 2.293766], [-4.400884, 7.632024, 4.636134], [-4.395263, 9.320371, 6.960233], [-4.400884, 7.632024, 9.284332], [-4.436855, 9.344384, 11.6267], [2.890234, 0.012863, 0.004883], [2.953608, 1.708617, 2.330648], [2.934278, 0.001928, 4.636134], [2.929419, 1.694652, 6.960233], [2.934278, 0.001928, 9.284332], [2.953608, 1.708617, 11.589818], [1.453354, 2.501612, 0.004883], [1.463483, 4.235035, 2.316633], [1.465906, 2.545222, 4.636134], [1.471557, 4.239324, 6.960233], [1.465906, 2.545222, 9.284332], [1.463483, 4.235035, 11.603833], [0.000944, 5.084375, 0.004883], [0.000944, 6.782219, 2.318908], [0.000944, 5.087841, 4.64072], [0.000944, 6.782219, 6.960233], [0.000944, 5.087841, 9.279746], [0.000944, 6.782219, 11.601558], [-1.469433, 7.631142, 0.004883], [-1.473712, 9.322407, 2.316633], [-1.466431, 7.629409, 4.64072], [-1.465962, 9.327255, 6.960233], [-1.466431, 7.629409, 9.279746], [-1.473712, 9.322407, 11.603833], [5.871144, 0.008843, 0.004883], [5.871144, 1.700657, 2.324491], [5.871144, 0.001686, 4.635846], [5.871144, 1.696534, 6.960233], [5.871144, 0.001686, 9.28462], [5.871144, 1.700657, 11.595975], [4.398577, 2.542871, 0.004883], [4.405482, 4.239258, 2.324491], [4.403795, 2.545883, 4.647428], [4.401912, 4.241319, 6.960233], [4.403795, 2.545883, 9.273038], [4.405482, 4.239258, 11.595975], [2.940328, 5.085165, 0.004883], [2.93814, 6.789215, 2.316633], [2.93413, 5.088743, 4.635846], [2.938462, 6.780079, 6.960233], [2.93413, 5.088743, 9.28462], [2.93814, 6.789215, 11.603833], [1.471321, 7.631142, 0.004883], [1.475601, 9.322407, 2.316633], [1.468319, 7.629409, 4.64072], [1.46785, 9.327255, 6.960233], [1.468319, 7.629409, 9.279746], [1.475601, 9.322407, 11.603833], [8.852054, 0.012863, 0.004883], [8.78868, 1.708617, 2.330648], [8.80801, 0.001928, 4.636134], [8.81287, 1.694652, 6.960233], [8.80801, 0.001928, 9.284332], [8.78868, 1.708617, 11.589818], [7.343711, 2.542871, 0.004883], [7.336806, 4.239258, 2.324491], [7.338493, 2.545883, 4.647428], [7.340376, 4.241319, 6.960233], [7.338493, 2.545883, 9.273038], [7.336806, 4.239258, 11.595975], [5.871144, 5.093432, 0.004883], [5.871144, 6.761939, 2.330648], [5.871144, 5.087406, 4.647428], [5.871144, 6.78987, 6.960233], [5.871144, 5.087406, 9.273038], [5.871144, 6.761939, 11.589818], [4.434264, 7.664699, 0.004883], [4.438743, 9.344384, 2.293766], [4.402772, 7.632024, 4.636134], [4.397151, 9.320371, 6.960233], [4.402772, 7.632024, 9.284332], [4.438743, 9.344384, 11.6267]]}, "relaxed_by_dft_angstrom": {"symbols": ["V", "Ti", "Ti", "Ti", "Ti", "Ti", "Ti", "Ti", "Ti", "Ti", "Ti", "Ti", "Ti", "Ti", "Ti", "Ti", "Ti", "Ti", "Ti", "Ti", "Ti", "Ti", "Ti", "Ti", "Ti", "Ti", "Ti", "Ti", "Ti", "Ti", "Ti", "Ti", "Ti", "Ti", "Ti", "Ti", "Ti", "Ti", "Ti", "Ti", "Ti", "Ti", "Ti", "Ti", "Ti", "Ti", "Ti", "Ti", "Ti", "Ti", "Ti", "Ti", "Ti", "Ti", "Ti", "Ti", "Ti", "Ti", "Ti", "Ti", "Ti", "Ti", "Ti", "Ti", "Ti", "Ti", "Ti", "Ti", "Ti", "Ti", "Ti", "Ti", "Ti", "Ti", "Ti", "Ti", "Ti", "Ti", "Ti", "Ti", "Ti", "Ti", "Ti", "Ti", "Ti", "Ti", "Ti", "Ti", "Ti", "Ti", "Ti", "Ti", "Ti", "Ti", "Ti", "Ti"], "cell": [[11.7404, 0.0, 0.0], [-5.8702, 10.167485, 0.0], [0.0, 0.0, 13.9107]], "positions": [[0.000944, 0.003896, 0.004883], [0.000944, 1.673868, 2.309961], [0.000944, 0.003896, 4.639503], [0.000944, 1.708908, 6.960233], [0.000944, 0.003896, 9.280963], [0.000944, 1.673868, 11.610505], [-1.471769, 2.524476, 0.004883], [-1.461298, 4.236615, 2.314879], [-1.463048, 2.546919, 4.637276], [-1.470076, 4.240045, 6.960233], [-1.463048, 2.546919, 9.28319], [-1.461298, 4.236615, 11.605587], [-2.936963, 5.086018, 0.004883], [-2.934735, 6.788683, 2.314879], [-2.934569, 5.0874, 4.634125], [-2.936154, 6.779366, 6.960233], [-2.934569, 5.0874, 9.286341], [-2.934735, 6.788683, 11.605587], [-4.422726, 7.635684, 0.004883], [-4.423018, 9.336395, 2.309961], [-4.39893, 7.632016, 4.637276], [-4.392672, 9.318875, 6.960233], [-4.39893, 7.632016, 9.28319], [-4.423018, 9.336395, 11.610505], [2.920187, 0.019013, 0.004883], [2.948849, 1.70587, 2.329033], [2.935262, 0.000239, 4.637276], [2.928138, 1.693912, 6.960233], [2.935262, 0.000239, 9.28319], [2.948849, 1.70587, 11.591433], [1.473657, 2.524476, 0.004883], [1.463186, 4.236615, 2.314879], [1.464936, 2.546919, 4.637276], [1.471964, 4.240045, 6.960233], [1.464936, 2.546919, 9.28319], [1.463186, 4.236615, 11.605587], [0.000944, 5.077126, 0.004883], [0.000944, 6.782219, 2.31861], [0.000944, 5.090496, 4.642648], [0.000944, 6.782219, 6.960233], [0.000944, 5.090496, 9.277818], [0.000944, 6.782219, 11.601856], [-1.47571, 7.634766, 0.004883], [-1.472493, 9.32136, 2.314879], [-1.464131, 7.628081, 4.642648], [-1.465134, 9.327247, 6.960233], [-1.464131, 7.628081, 9.277818], [-1.472493, 9.32136, 11.605587], [5.871144, 0.007138, 0.004883], [5.871144, 1.701708, 2.324617], [5.871144, 0.004373, 4.634125], [5.871144, 1.694596, 6.960233], [5.871144, 0.004373, 9.286341], [5.871144, 1.701708, 11.595849], [4.401273, 2.544428, 0.004883], [4.406392, 4.238733, 2.324617], [4.405443, 2.546835, 4.646926], [4.400233, 4.242289, 6.960233], [4.405443, 2.546835, 9.27354], [4.406392, 4.238733, 11.595849], [2.938851, 5.086018, 0.004883], [2.936623, 6.788683, 2.314879], [2.936457, 5.0874, 4.634125], [2.938042, 6.779366, 6.960233], [2.936457, 5.0874, 9.286341], [2.936623, 6.788683, 11.605587], [1.477599, 7.634766, 0.004883], [1.474381, 9.32136, 2.314879], [1.466019, 7.628081, 4.642648], [1.467022, 9.327247, 6.960233], [1.466019, 7.628081, 9.277818], [1.474381, 9.32136, 11.605587], [8.822102, 0.019013, 0.004883], [8.79344, 1.70587, 2.329033], [8.807026, 0.000239, 4.637276], [8.81415, 1.693912, 6.960233], [8.807026, 0.000239, 9.28319], [8.79344, 1.70587, 11.591433], [7.341015, 2.544428, 0.004883], [7.335896, 4.238733, 2.324617], [7.336845, 2.546835, 4.646926], [7.342055, 4.242289, 6.960233], [7.336845, 2.546835, 9.27354], [7.335896, 4.238733, 11.595849], [5.871144, 5.090318, 0.004883], [5.871144, 6.767434, 2.329033], [5.871144, 5.085503, 4.646926], [5.871144, 6.791349, 6.960233], [5.871144, 5.085503, 9.27354], [5.871144, 6.767434, 11.591433], [4.424615, 7.635684, 0.004883], [4.424906, 9.336395, 2.309961], [4.400818, 7.632016, 4.637276], [4.39456, 9.318875, 6.960233], [4.400818, 7.632016, 9.28319], [4.424906, 9.336395, 11.610505]]}}, {"cell": "clean Σ13(31-40) tilt boundary", "k_mesh": [4, 3, 2], "energy_eV": -280478.9120762817, "stress_GPa": [[-3.136, -0.0759, -0.1435], [-0.0759, -0.3206, -0.0244], [-0.1435, -0.0244, -0.8672]], "total_site_moment_bohr_magnetons": 0.0, "start_made_by": "relaxation in the learned potential PET-MAD", "start_angstrom": {"symbols": ["Ti", "Ti", "Ti", "Ti", "Ti", "Ti", "Ti", "Ti", "Ti", "Ti", "Ti", "Ti", "Ti", "Ti", "Ti", "Ti", "Ti", "Ti", "Ti", "Ti", "Ti", "Ti", "Ti", "Ti", "Ti", "Ti", "Ti", "Ti", "Ti", "Ti", "Ti", "Ti", "Ti", "Ti", "Ti", "Ti", "Ti", "Ti", "Ti", "Ti", "Ti", "Ti", "Ti", "Ti", "Ti", "Ti", "Ti", "Ti", "Ti", "Ti", "Ti", "Ti", "Ti", "Ti", "Ti", "Ti", "Ti", "Ti", "Ti", "Ti", "Ti", "Ti", "Ti", "Ti", "Ti", "Ti", "Ti", "Ti", "Ti", "Ti", "Ti", "Ti", "Ti", "Ti", "Ti", "Ti", "Ti", "Ti", "Ti", "Ti", "Ti", "Ti", "Ti", "Ti", "Ti", "Ti", "Ti", "Ti", "Ti", "Ti", "Ti", "Ti", "Ti", "Ti", "Ti", "Ti", "Ti", "Ti", "Ti", "Ti", "Ti", "Ti", "Ti", "Ti", "Ti", "Ti", "Ti", "Ti", "Ti", "Ti", "Ti", "Ti"], "cell": [[9.2738, 0.0, 0.0], [0.0, 10.582654, 0.0], [2.086605, -4.938572, 19.524311]], "positions": [[8.28454, 0.054344, 15.128377], [10.50137, 6.194177, 14.885966], [7.538523, 2.852863, 15.818952], [10.363365, -1.494287, 15.483573], [8.005874, 5.680644, 16.382661], [10.213457, 1.228113, 16.4364], [7.984972, -2.030272, 17.153544], [10.044853, 4.093215, 16.814181], [7.900077, 0.761094, 18.014877], [10.309619, -3.689929, 17.655989], [7.80404, 3.67524, 18.53224], [10.24223, -0.876169, 18.376243], [7.956606, -4.107916, 19.294708], [10.191912, 2.090138, 19.084585], [1.199149, 3.616692, 0.462917], [3.434455, 9.814746, 0.252795], [1.148831, 6.582999, 1.17126], [3.587021, 2.03159, 1.015263], [1.081442, 9.396759, 1.891513], [3.490984, 4.945736, 1.532626], [1.346208, 1.613615, 2.733321], [3.40609, 7.737102, 2.393959], [1.177604, 4.478717, 3.111103], [3.385187, 0.026186, 3.164842], [1.027696, 7.201117, 4.06393], [3.852539, 2.853967, 3.72855], [0.889691, -0.487348, 4.661536], [3.106521, 5.652486, 4.419126], [9.22433, 2.667513, 14.161333], [3.19349, -2.632634, 14.402546], [8.777668, 5.357126, 13.477312], [1.925109, 0.89383, 13.749151], [9.54044, -2.452385, 12.815077], [2.073404, 3.833525, 13.125368], [9.078475, 0.382243, 12.218897], [2.203842, 6.518549, 12.106542], [9.113709, 3.333952, 11.418415], [2.378839, -1.214925, 11.834881], [9.151986, 6.068601, 10.530876], [2.144233, 1.670867, 11.042547], [9.231581, -1.655996, 10.125378], [2.240914, 4.457767, 10.149531], [9.150147, 1.249063, 9.397972], [2.15948, 7.362826, 9.422124], [9.246828, 4.035963, 8.504955], [2.239075, -0.361771, 9.016626], [9.012222, 6.921755, 7.712621], [2.277352, 2.372878, 8.129088], [9.187219, -0.811719, 7.44096], [2.312587, 5.324586, 7.328606], [9.317657, 1.873305, 6.422135], [1.850622, 8.159215, 6.732426], [9.465952, 4.813, 5.798351], [2.613393, 0.349703, 6.07019], [8.197571, 8.339464, 5.144956], [2.166732, 3.039317, 5.38617], [3.64764, 0.054344, 15.128377], [5.86447, 6.194177, 14.885966], [2.901623, 2.852863, 15.818952], [5.726465, -1.494287, 15.483573], [3.368974, 5.680644, 16.382661], [5.576557, 1.228113, 16.4364], [3.348072, -2.030272, 17.153544], [5.407953, 4.093215, 16.814181], [3.263177, 0.761094, 18.014877], [5.672719, -3.689929, 17.655989], [3.16714, 3.67524, 18.53224], [5.60533, -0.876169, 18.376243], [3.319706, -4.107916, 19.294708], [5.555012, 2.090138, 19.084585], [5.836049, 3.616692, 0.462917], [8.071355, 9.814746, 0.252795], [5.785731, 6.582999, 1.17126], [8.223921, 2.03159, 1.015263], [5.718342, 9.396759, 1.891513], [8.127884, 4.945736, 1.532626], [5.983108, 1.613615, 2.733321], [8.04299, 7.737102, 2.393959], [5.814504, 4.478717, 3.111103], [8.022087, 0.026186, 3.164842], [5.664596, 7.201117, 4.06393], [8.489439, 2.853967, 3.72855], [5.526591, -0.487348, 4.661536], [7.743421, 5.652486, 4.419126], [4.58743, 2.667513, 14.161333], [7.83039, -2.632634, 14.402546], [4.140768, 5.357126, 13.477312], [6.562009, 0.89383, 13.749151], [4.90354, -2.452385, 12.815077], [6.710304, 3.833525, 13.125368], [4.441575, 0.382243, 12.218897], [6.840742, 6.518549, 12.106542], [4.476809, 3.333952, 11.418415], [7.015739, -1.214925, 11.834881], [4.515086, 6.068601, 10.530876], [6.781133, 1.670867, 11.042547], [4.594681, -1.655996, 10.125378], [6.877814, 4.457767, 10.149531], [4.513247, 1.249063, 9.397972], [6.79638, 7.362826, 9.422124], [4.609928, 4.035963, 8.504955], [6.875975, -0.361771, 9.016626], [4.375322, 6.921755, 7.712621], [6.914252, 2.372878, 8.129088], [4.550319, -0.811719, 7.44096], [6.949487, 5.324586, 7.328606], [4.680757, 1.873305, 6.422135], [6.487522, 8.159215, 6.732426], [4.829052, 4.813, 5.798351], [7.250293, 0.349703, 6.07019], [3.560671, 8.339464, 5.144956], [6.803632, 3.039317, 5.38617]]}, "relaxed_by_dft_angstrom": {"symbols": ["Ti", "Ti", "Ti", "Ti", "Ti", "Ti", "Ti", "Ti", "Ti", "Ti", "Ti", "Ti", "Ti", "Ti", "Ti", "Ti", "Ti", "Ti", "Ti", "Ti", "Ti", "Ti", "Ti", "Ti", "Ti", "Ti", "Ti", "Ti", "Ti", "Ti", "Ti", "Ti", "Ti", "Ti", "Ti", "Ti", "Ti", "Ti", "Ti", "Ti", "Ti", "Ti", "Ti", "Ti", "Ti", "Ti", "Ti", "Ti", "Ti", "Ti", "Ti", "Ti", "Ti", "Ti", "Ti", "Ti", "Ti", "Ti", "Ti", "Ti", "Ti", "Ti", "Ti", "Ti", "Ti", "Ti", "Ti", "Ti", "Ti", "Ti", "Ti", "Ti", "Ti", "Ti", "Ti", "Ti", "Ti", "Ti", "Ti", "Ti", "Ti", "Ti", "Ti", "Ti", "Ti", "Ti", "Ti", "Ti", "Ti", "Ti", "Ti", "Ti", "Ti", "Ti", "Ti", "Ti", "Ti", "Ti", "Ti", "Ti", "Ti", "Ti", "Ti", "Ti", "Ti", "Ti", "Ti", "Ti", "Ti", "Ti", "Ti", "Ti"], "cell": [[9.2738, 0.0, 0.0], [0.0, 10.582654, 0.0], [2.086605, -4.938572, 19.524311]], "positions": [[8.266245, -0.003844, 15.125327], [10.488684, 6.119645, 14.911225], [7.601742, 2.863128, 15.837667], [10.343627, -1.551484, 15.533203], [7.991599, 5.681297, 16.443662], [10.244124, 1.194685, 16.413109], [7.950306, -2.040427, 17.19225], [10.093816, 4.073308, 16.882448], [7.910004, 0.767075, 17.980974], [10.285554, -3.683872, 17.661337], [7.833141, 3.657098, 18.557568], [10.222191, -0.878294, 18.394464], [7.947344, -4.088056, 19.29952], [10.214422, 2.043683, 19.083473], [1.176639, 3.663147, 0.464029], [3.443718, 9.794886, 0.247982], [1.16887, 6.585124, 1.153038], [3.55792, 2.049732, 0.989935], [1.105507, 9.390702, 1.886165], [3.481057, 4.939755, 1.566528], [1.297245, 1.633522, 2.665054], [3.440755, 7.747257, 2.355253], [1.146937, 4.512145, 3.134393], [3.399462, 0.025533, 3.103841], [1.047434, 7.258314, 4.0143], [3.789319, 2.843702, 3.709835], [0.902377, -0.412815, 4.636277], [3.124816, 5.710673, 4.422176], [9.23041, 2.62554, 14.116963], [3.206888, -2.692462, 14.452464], [8.82481, 5.311663, 13.444288], [1.936064, 0.812288, 13.72427], [9.512648, -2.419723, 12.813399], [2.11737, 3.764682, 13.100728], [9.10428, 0.410212, 12.159538], [2.169004, 6.491472, 12.125931], [9.143169, 3.333716, 11.389454], [2.366476, -1.235673, 11.780823], [9.128286, 6.096689, 10.534258], [2.159727, 1.670412, 11.020416], [9.245279, -1.649528, 10.119512], [2.241889, 4.450624, 10.15898], [9.149172, 1.256206, 9.388523], [2.145783, 7.356358, 9.427991], [9.231334, 4.036418, 8.527087], [2.262776, -0.389859, 9.013244], [9.024585, 6.942502, 7.76668], [2.247892, 2.373114, 8.158049], [9.222057, -0.784643, 7.421572], [2.286781, 5.296618, 7.387965], [9.273691, 1.942148, 6.446775], [1.878413, 8.126553, 6.734103], [9.454997, 4.894541, 5.823233], [2.566251, 0.395167, 6.103214], [8.184173, 8.399292, 5.095038], [2.160651, 3.08129, 5.43054], [3.629345, -0.003844, 15.125327], [5.851784, 6.119645, 14.911225], [2.964842, 2.863128, 15.837667], [5.706727, -1.551484, 15.533203], [3.354699, 5.681297, 16.443662], [5.607224, 1.194685, 16.413109], [3.313406, -2.040427, 17.19225], [5.456916, 4.073308, 16.882448], [3.273104, 0.767075, 17.980974], [5.648654, -3.683872, 17.661337], [3.196241, 3.657098, 18.557568], [5.585291, -0.878294, 18.394464], [3.310444, -4.088056, 19.29952], [5.577522, 2.043683, 19.083473], [5.813539, 3.663147, 0.464029], [8.080618, 9.794886, 0.247982], [5.80577, 6.585124, 1.153038], [8.19482, 2.049732, 0.989935], [5.742407, 9.390702, 1.886165], [8.117957, 4.939755, 1.566528], [5.934145, 1.633522, 2.665054], [8.077655, 7.747257, 2.355253], [5.783837, 4.512145, 3.134393], [8.036362, 0.025533, 3.103841], [5.684334, 7.258314, 4.0143], [8.426219, 2.843702, 3.709835], [5.539277, -0.412815, 4.636277], [7.761716, 5.710673, 4.422176], [4.59351, 2.62554, 14.116963], [7.843788, -2.692462, 14.452464], [4.18791, 5.311663, 13.444288], [6.572964, 0.812288, 13.72427], [4.875748, -2.419723, 12.813399], [6.75427, 3.764682, 13.100728], [4.46738, 0.410212, 12.159538], [6.805904, 6.491472, 12.125931], [4.506269, 3.333716, 11.389454], [7.003376, -1.235673, 11.780823], [4.491386, 6.096689, 10.534258], [6.796627, 1.670412, 11.020416], [4.608379, -1.649528, 10.119512], [6.878789, 4.450624, 10.15898], [4.512272, 1.256206, 9.388523], [6.782683, 7.356358, 9.427991], [4.594434, 4.036418, 8.527087], [6.899676, -0.389859, 9.013244], [4.387685, 6.942502, 7.76668], [6.884792, 2.373114, 8.158049], [4.585157, -0.784643, 7.421572], [6.923681, 5.296618, 7.387965], [4.636791, 1.942148, 6.446775], [6.515313, 8.126553, 6.734103], [4.818097, 4.894541, 5.823233], [7.203151, 0.395167, 6.103214], [3.547273, 8.399292, 5.095038], [6.797551, 3.08129, 5.43054]]}}, {"cell": "Σ13(31-40) tilt boundary with one V", "site": "in place of one Ti, 0.1 Å from site 1, 3 neighbours at 2.27–2.59 Å and the next at 2.83, +1.1 µB", "energy_from_the_grain_eV": -0.448, "dft_version": "0.2.0", "k_mesh": [4, 3, 2], "energy_eV": -280891.60423859995, "stress_GPa": [[-2.9966, -0.0768, -0.2557], [-0.0768, -0.1096, -0.0955], [-0.2557, -0.0955, -0.676]], "total_site_moment_bohr_magnetons": 0.3, "start_made_by": "relaxation in the learned potential PET-MAD", "start_angstrom": {"symbols": ["Ti", "Ti", "Ti", "Ti", "Ti", "Ti", "Ti", "Ti", "Ti", "Ti", "Ti", "Ti", "Ti", "Ti", "Ti", "Ti", "Ti", "Ti", "Ti", "Ti", "Ti", "Ti", "Ti", "Ti", "Ti", "Ti", "Ti", "Ti", "Ti", "Ti", "Ti", "Ti", "Ti", "Ti", "Ti", "Ti", "Ti", "Ti", "Ti", "Ti", "Ti", "Ti", "Ti", "Ti", "Ti", "Ti", "Ti", "Ti", "Ti", "Ti", "Ti", "Ti", "Ti", "Ti", "Ti", "Ti", "Ti", "Ti", "Ti", "Ti", "Ti", "Ti", "Ti", "Ti", "Ti", "Ti", "Ti", "Ti", "Ti", "Ti", "Ti", "Ti", "Ti", "Ti", "Ti", "Ti", "Ti", "Ti", "Ti", "Ti", "Ti", "Ti", "Ti", "Ti", "Ti", "Ti", "Ti", "Ti", "V", "Ti", "Ti", "Ti", "Ti", "Ti", "Ti", "Ti", "Ti", "Ti", "Ti", "Ti", "Ti", "Ti", "Ti", "Ti", "Ti", "Ti", "Ti", "Ti", "Ti", "Ti", "Ti", "Ti"], "cell": [[9.2738, 0.0, 0.0], [0.0, 10.582654, 0.0], [2.086605, -4.938572, 19.524311]], "positions": [[8.290035, 0.018642, 15.140476], [10.503764, 6.144097, 14.903962], [7.616535, 2.881716, 15.843085], [10.369104, -1.539275, 15.522008], [8.004807, 5.698523, 16.436068], [10.258927, 1.21275, 16.418765], [7.962401, -2.02619, 17.186459], [10.107201, 4.097102, 16.882494], [7.918679, 0.780592, 17.987305], [10.294557, -3.670872, 17.660698], [7.839443, 3.67121, 18.559579], [10.233296, -0.8709, 18.387519], [7.954554, -4.079061, 19.298984], [10.220342, 2.057146, 19.087256], [1.179606, 3.668482, 0.457121], [3.450799, 9.807148, 0.256315], [1.171544, 6.592466, 1.1569], [3.559148, 2.05756, 0.996588], [1.109436, 9.397979, 1.888679], [3.482455, 4.947277, 1.564739], [1.296316, 1.633651, 2.668375], [3.441347, 7.752123, 2.362602], [1.147426, 4.510093, 3.134109], [3.400064, 0.029363, 3.117076], [1.046374, 7.25702, 4.016718], [3.794626, 2.843305, 3.718855], [0.900807, -0.415016, 4.644878], [3.127619, 5.708495, 4.424895], [9.242568, 2.646812, 14.123045], [3.271923, -2.652402, 14.381624], [8.827166, 5.328701, 13.443094], [1.947758, 0.840542, 13.72641], [9.519401, -2.412593, 12.812914], [2.124452, 3.796661, 13.104392], [9.106312, 0.403658, 12.173726], [2.174729, 6.514115, 12.104829], [9.143935, 3.322476, 11.397941], [2.364491, -1.230866, 11.789444], [9.103083, 6.090266, 10.560039], [2.161758, 1.665825, 11.03453], [9.232698, -1.656097, 10.136375], [2.228453, 4.451624, 10.165487], [9.146558, 1.241421, 9.40354], [2.10929, 7.336234, 9.408782], [9.218979, 4.033225, 8.542605], [2.262511, -0.408351, 9.027929], [9.011762, 6.929626, 7.765783], [2.24129, 2.360648, 8.173056], [9.219153, -0.797788, 7.43919], [2.284342, 5.277176, 7.387252], [9.268761, 1.935654, 6.46001], [1.869295, 8.114992, 6.731394], [9.452166, 4.884687, 5.82697], [2.562949, 0.386339, 6.120197], [8.180911, 8.398816, 5.099031], [2.158031, 3.070041, 5.433508], [3.641956, 0.025956, 15.135498], [5.851261, 6.159522, 14.908366], [2.979189, 2.886066, 15.836859], [5.722371, -1.524161, 15.508708], [3.366429, 5.710026, 16.429164], [5.615717, 1.219034, 16.421433], [3.330381, -2.032587, 17.17591], [5.467068, 4.098855, 16.884738], [3.281952, 0.78132, 17.984557], [5.660601, -3.670171, 17.665113], [3.202678, 3.673073, 18.556408], [5.591952, -0.866369, 18.391617], [3.317916, -4.07712, 19.29033], [5.582992, 2.058763, 19.087131], [5.817403, 3.669164, 0.458412], [8.088135, 9.80635, 0.256046], [5.807466, 6.592263, 1.158753], [8.19678, 2.056972, 0.997168], [5.746759, 9.395932, 1.891412], [8.120007, 4.948306, 1.563227], [5.93299, 1.633122, 2.670484], [8.079504, 7.750142, 2.361171], [5.785766, 4.509212, 3.134542], [8.036507, 0.029678, 3.116617], [5.683293, 7.25781, 4.016908], [8.429842, 2.844347, 3.717651], [5.536895, -0.415787, 4.648062], [7.762016, 5.708011, 4.427694], [4.599973, 2.639705, 14.115184], [7.858576, -2.66902, 14.451561], [4.224361, 5.340709, 13.4187], [6.581993, 0.824496, 13.736936], [4.920844, -2.392386, 12.867098], [6.763819, 3.779108, 13.103501], [4.477478, 0.362197, 12.191369], [6.733548, 6.533112, 12.142462], [4.503026, 3.325079, 11.399669], [6.961962, -1.243154, 11.81963], [4.471516, 6.094032, 10.525696], [6.792922, 1.659063, 11.039437], [4.602305, -1.707418, 10.178941], [6.863686, 4.446597, 10.180842], [4.50879, 1.226897, 9.414444], [6.769415, 7.334584, 9.410946], [4.586735, 4.019901, 8.542244], [6.889988, -0.407561, 9.038469], [4.37385, 6.935464, 7.770217], [6.877087, 2.35733, 8.176863], [4.587658, -0.803624, 7.44833], [6.915057, 5.278506, 7.392262], [4.631836, 1.928342, 6.464451], [6.508235, 8.115959, 6.734049], [4.815776, 4.884797, 5.826105], [7.199852, 0.387844, 6.119433], [3.545147, 8.398779, 5.102611], [6.791304, 3.070546, 5.436197]]}, "relaxed_by_dft_angstrom": {"symbols": ["Ti", "Ti", "Ti", "Ti", "Ti", "Ti", "Ti", "Ti", "Ti", "Ti", "Ti", "Ti", "Ti", "Ti", "Ti", "Ti", "Ti", "Ti", "Ti", "Ti", "Ti", "Ti", "Ti", "Ti", "Ti", "Ti", "Ti", "Ti", "Ti", "Ti", "Ti", "Ti", "Ti", "Ti", "Ti", "Ti", "Ti", "Ti", "Ti", "Ti", "Ti", "Ti", "Ti", "Ti", "Ti", "Ti", "Ti", "Ti", "Ti", "Ti", "Ti", "Ti", "Ti", "Ti", "Ti", "Ti", "Ti", "Ti", "Ti", "Ti", "Ti", "Ti", "Ti", "Ti", "Ti", "Ti", "Ti", "Ti", "Ti", "Ti", "Ti", "Ti", "Ti", "Ti", "Ti", "Ti", "Ti", "Ti", "Ti", "Ti", "Ti", "Ti", "Ti", "Ti", "Ti", "Ti", "Ti", "Ti", "V", "Ti", "Ti", "Ti", "Ti", "Ti", "Ti", "Ti", "Ti", "Ti", "Ti", "Ti", "Ti", "Ti", "Ti", "Ti", "Ti", "Ti", "Ti", "Ti", "Ti", "Ti", "Ti", "Ti"], "cell": [[9.2738, 0.0, 0.0], [0.0, 10.582654, 0.0], [2.086605, -4.938572, 19.524311]], "positions": [[8.277791, 0.004388, 15.143703], [10.498929, 6.146359, 14.90699], [7.617991, 2.869724, 15.847631], [10.374283, -1.549175, 15.513038], [8.010312, 5.681496, 16.441048], [10.254036, 1.206669, 16.417265], [7.972814, -2.030344, 17.183729], [10.113384, 4.084315, 16.884604], [7.922971, 0.774879, 17.994523], [10.299404, -3.675611, 17.663453], [7.847465, 3.666954, 18.562038], [10.243214, -0.873342, 18.381546], [7.960524, -4.08245, 19.304947], [10.22884, 2.052537, 19.086399], [1.188234, 3.667036, 0.453584], [3.455138, 9.80017, 0.261339], [1.179355, 6.593762, 1.153017], [3.565363, 2.05655, 0.993947], [1.112492, 9.399737, 1.892474], [3.493064, 4.944031, 1.561103], [1.299146, 1.636778, 2.662876], [3.445426, 7.750699, 2.362168], [1.15479, 4.51388, 3.128783], [3.402078, 0.030792, 3.118248], [1.044173, 7.258781, 4.017855], [3.792537, 2.846246, 3.717013], [0.900344, -0.40845, 4.646763], [3.118384, 5.709883, 4.429271], [9.239792, 2.641745, 14.126981], [3.233837, -2.653171, 14.355627], [8.836295, 5.326392, 13.436697], [1.946489, 0.835095, 13.722512], [9.516989, -2.410454, 12.810558], [2.117189, 3.798475, 13.105754], [9.09801, 0.399671, 12.169933], [2.160643, 6.517086, 12.099027], [9.134785, 3.320121, 11.403747], [2.363749, -1.236322, 11.782526], [9.099616, 6.090099, 10.54366], [2.148415, 1.671879, 11.036512], [9.22892, -1.658699, 10.140234], [2.224983, 4.451736, 10.164659], [9.13785, 1.248955, 9.401219], [2.110337, 7.343213, 9.409214], [9.213001, 4.032098, 8.541291], [2.253789, -0.3994, 9.026585], [9.012443, 6.934149, 7.756235], [2.242111, 2.367499, 8.173817], [9.206333, -0.79254, 7.44051], [2.280518, 5.277937, 7.389549], [9.267064, 1.945117, 6.459351], [1.867097, 8.120265, 6.731528], [9.45371, 4.888733, 5.819167], [2.557718, 0.390447, 6.121911], [8.177992, 8.404532, 5.099163], [2.156795, 3.073591, 5.43277], [3.632195, 0.013476, 15.141783], [5.861545, 6.130371, 14.929341], [2.978631, 2.880236, 15.838351], [5.726215, -1.543482, 15.494651], [3.370857, 5.704387, 16.426677], [5.620905, 1.203337, 16.413235], [3.344416, -2.047411, 17.165184], [5.473596, 4.085891, 16.889474], [3.285125, 0.777361, 17.98127], [5.676857, -3.682732, 17.664478], [3.210042, 3.671029, 18.556926], [5.598533, -0.871778, 18.385232], [3.324233, -4.079397, 19.288772], [5.589711, 2.05261, 19.085507], [5.825909, 3.665897, 0.456469], [8.092073, 9.801737, 0.256872], [5.815094, 6.595306, 1.159359], [8.20449, 2.056658, 0.994951], [5.751005, 9.395021, 1.897534], [8.129116, 4.9458, 1.561069], [5.935163, 1.63762, 2.666492], [8.084983, 7.75073, 2.36071], [5.791421, 4.51232, 3.133679], [8.038142, 0.032907, 3.115597], [5.680804, 7.257873, 4.018786], [8.42881, 2.847072, 3.715498], [5.536722, -0.409065, 4.651847], [7.753208, 5.710007, 4.431773], [4.597008, 2.643885, 14.123945], [7.863236, -2.685951, 14.460667], [4.219148, 5.334186, 13.432649], [6.582813, 0.824767, 13.728912], [4.942821, -2.36418, 12.891128], [6.753569, 3.789803, 13.115028], [4.463225, 0.381535, 12.19903], [6.771236, 6.546518, 12.140462], [4.49221, 3.329339, 11.409295], [6.965059, -1.243048, 11.809486], [4.468208, 6.110886, 10.543885], [6.779892, 1.672397, 11.042503], [4.587966, -1.698894, 10.161712], [6.855755, 4.44704, 10.184864], [4.502523, 1.23753, 9.418604], [6.767116, 7.340423, 9.411289], [4.583264, 4.029602, 8.542434], [6.877264, -0.401738, 9.040532], [4.374698, 6.932993, 7.765922], [6.872065, 2.363203, 8.177703], [4.575918, -0.796025, 7.446232], [6.915319, 5.280643, 7.392498], [4.630009, 1.934355, 6.464243], [6.505994, 8.122142, 6.733182], [4.812625, 4.88537, 5.826231], [7.196862, 0.39324, 6.122676], [3.543547, 8.402302, 5.103311], [6.790399, 3.073839, 5.437188]]}}, {"cell": "Σ13(31-40) tilt boundary with one V", "site": "in place of one Ti, 0.2 Å from site 4, 3 neighbours at 2.30–2.59 Å and the next at 2.84, +1.2 µB", "energy_from_the_grain_eV": -0.399, "dft_version": "0.2.0", "k_mesh": [4, 3, 2], "energy_eV": -280891.55578124465, "stress_GPa": [[-3.0403, -0.0405, -0.2803], [-0.0405, -0.0932, 0.0103], [-0.2803, 0.0103, -0.7122]], "total_site_moment_bohr_magnetons": 0.52, "start_made_by": "relaxation in the learned potential PET-MAD", "start_angstrom": {"symbols": ["Ti", "Ti", "Ti", "Ti", "Ti", "Ti", "Ti", "Ti", "Ti", "Ti", "Ti", "Ti", "Ti", "Ti", "Ti", "Ti", "Ti", "Ti", "Ti", "Ti", "Ti", "Ti", "Ti", "Ti", "Ti", "Ti", "Ti", "Ti", "Ti", "Ti", "Ti", "Ti", "Ti", "Ti", "Ti", "Ti", "Ti", "Ti", "Ti", "Ti", "Ti", "Ti", "Ti", "Ti", "Ti", "Ti", "Ti", "Ti", "Ti", "Ti", "Ti", "Ti", "Ti", "Ti", "Ti", "Ti", "Ti", "Ti", "Ti", "Ti", "Ti", "Ti", "Ti", "Ti", "Ti", "Ti", "Ti", "Ti", "Ti", "Ti", "Ti", "Ti", "Ti", "Ti", "Ti", "Ti", "Ti", "Ti", "Ti", "Ti", "Ti", "V", "Ti", "Ti", "Ti", "Ti", "Ti", "Ti", "Ti", "Ti", "Ti", "Ti", "Ti", "Ti", "Ti", "Ti", "Ti", "Ti", "Ti", "Ti", "Ti", "Ti", "Ti", "Ti", "Ti", "Ti", "Ti", "Ti", "Ti", "Ti", "Ti", "Ti"], "cell": [[9.2738, 0.0, 0.0], [0.0, 10.582654, 0.0], [2.086605, -4.938572, 19.524311]], "positions": [[8.270004, 0.00976, 15.122813], [10.487534, 6.128082, 14.925147], [7.603151, 2.881658, 15.843481], [10.341452, -1.542129, 15.540737], [7.990255, 5.701757, 16.464165], [10.240773, 1.205718, 16.41623], [7.941999, -2.024981, 17.189761], [10.089568, 4.088399, 16.904262], [7.904125, 0.79178, 17.977517], [10.281835, -3.662778, 17.68597], [7.827161, 3.677274, 18.576868], [10.206522, -0.87298, 18.406681], [7.947265, -4.062281, 19.323949], [10.203901, 2.06358, 19.097252], [1.162962, 3.686807, 0.446686], [3.443285, 9.81216, 0.263519], [1.152541, 6.589506, 1.174949], [3.541831, 2.063218, 1.010507], [1.10784, 9.404944, 1.907469], [3.453948, 4.953812, 1.589138], [1.261069, 1.655501, 2.71276], [3.442392, 7.763245, 2.366055], [1.080879, 4.473579, 3.147218], [3.409758, 0.044893, 3.116719], [1.057464, 7.240561, 4.024983], [3.803398, 2.847474, 3.711248], [0.917931, -0.423274, 4.647752], [3.135552, 5.703725, 4.419821], [9.229152, 2.633026, 14.121281], [3.202694, -2.683134, 14.453115], [8.820546, 5.31807, 13.458302], [1.935334, 0.819585, 13.723806], [9.5137, -2.416, 12.817586], [2.115583, 3.767377, 13.102698], [9.105501, 0.413284, 12.154864], [2.173547, 6.492569, 12.128859], [9.144612, 3.33335, 11.392029], [2.366012, -1.233465, 11.779693], [9.134005, 6.091289, 10.539303], [2.165179, 1.6724, 11.013765], [9.251566, -1.657018, 10.121173], [2.24732, 4.450477, 10.158946], [9.157818, 1.249537, 9.382157], [2.152406, 7.346948, 9.424714], [9.241875, 4.028232, 8.534001], [2.274628, -0.395082, 9.016086], [9.029978, 6.925169, 7.760969], [2.260658, 2.367223, 8.148467], [9.235505, -0.80355, 7.4276], [2.295853, 5.288505, 7.376732], [9.290656, 1.918076, 6.420755], [1.889013, 8.116262, 6.736891], [9.447592, 4.853681, 5.828898], [2.587609, 0.382524, 6.118136], [8.190811, 8.396426, 5.090678], [2.173771, 3.065342, 5.426331], [3.632969, 0.008581, 15.124605], [5.851004, 6.128019, 14.924584], [2.964469, 2.880122, 15.847315], [5.704878, -1.542463, 15.534814], [3.353477, 5.7002, 16.464057], [5.603213, 1.206347, 16.415732], [3.307425, -2.023362, 17.193436], [5.451458, 4.083589, 16.899879], [3.258568, 0.789673, 17.982653], [5.642786, -3.667471, 17.686815], [3.187184, 3.679143, 18.582574], [5.568138, -0.858278, 18.395143], [3.295909, -4.066391, 19.331377], [5.564074, 2.051345, 19.094298], [5.773812, 3.689602, 0.441757], [8.07825, 9.824663, 0.278204], [5.792151, 6.594745, 1.162113], [8.184211, 2.116976, 1.059211], [5.75033, 9.404896, 1.90598], [8.094011, 4.943866, 1.563607], [5.944211, 1.650688, 2.68321], [8.078154, 7.763513, 2.369457], [5.787957, 4.499245, 3.113637], [8.056162, 0.085592, 3.1375], [5.692743, 7.233356, 4.023776], [8.481327, 2.830054, 3.771203], [5.553353, -0.430949, 4.640413], [7.800614, 5.695729, 4.403241], [4.592084, 2.63357, 14.121382], [7.840488, -2.682385, 14.450886], [4.18262, 5.317902, 13.459066], [6.572213, 0.820864, 13.721881], [4.875081, -2.416009, 12.815404], [6.752625, 3.769381, 13.09998], [4.468554, 0.413221, 12.154191], [6.810645, 6.492484, 12.127115], [4.507177, 3.335671, 11.393728], [7.002862, -1.232424, 11.77988], [4.497988, 6.093328, 10.53948], [6.800639, 1.673749, 11.013883], [4.615711, -1.653663, 10.120596], [6.883983, 4.447631, 10.150727], [4.526775, 1.255865, 9.376666], [6.788572, 7.345578, 9.423049], [4.597273, 4.031579, 8.531593], [6.911463, -0.394856, 9.01332], [4.396513, 6.926683, 7.7574], [6.904307, 2.38125, 8.134976], [4.604638, -0.795706, 7.423443], [6.930277, 5.275586, 7.37718], [4.662306, 1.938998, 6.431806], [6.526734, 8.111459, 6.732904], [4.832741, 4.87174, 5.816945], [7.209296, 0.372958, 6.118965], [3.556702, 8.390242, 5.096002], [6.866094, 3.048638, 5.352692]]}, "relaxed_by_dft_angstrom": {"symbols": ["Ti", "Ti", "Ti", "Ti", "Ti", "Ti", "Ti", "Ti", "Ti", "Ti", "Ti", "Ti", "Ti", "Ti", "Ti", "Ti", "Ti", "Ti", "Ti", "Ti", "Ti", "Ti", "Ti", "Ti", "Ti", "Ti", "Ti", "Ti", "Ti", "Ti", "Ti", "Ti", "Ti", "Ti", "Ti", "Ti", "Ti", "Ti", "Ti", "Ti", "Ti", "Ti", "Ti", "Ti", "Ti", "Ti", "Ti", "Ti", "Ti", "Ti", "Ti", "Ti", "Ti", "Ti", "Ti", "Ti", "Ti", "Ti", "Ti", "Ti", "Ti", "Ti", "Ti", "Ti", "Ti", "Ti", "Ti", "Ti", "Ti", "Ti", "Ti", "Ti", "Ti", "Ti", "Ti", "Ti", "Ti", "Ti", "Ti", "Ti", "Ti", "V", "Ti", "Ti", "Ti", "Ti", "Ti", "Ti", "Ti", "Ti", "Ti", "Ti", "Ti", "Ti", "Ti", "Ti", "Ti", "Ti", "Ti", "Ti", "Ti", "Ti", "Ti", "Ti", "Ti", "Ti", "Ti", "Ti", "Ti", "Ti", "Ti", "Ti"], "cell": [[9.2738, 0.0, 0.0], [0.0, 10.582654, 0.0], [2.086605, -4.938572, 19.524311]], "positions": [[8.261492, 0.005179, 15.130177], [10.48693, 6.120043, 14.923318], [7.599632, 2.877579, 15.842167], [10.339026, -1.544648, 15.530566], [7.98443, 5.694762, 16.455823], [10.236241, 1.204376, 16.42232], [7.942694, -2.028372, 17.186592], [10.089192, 4.084511, 16.906579], [7.894965, 0.791169, 17.980953], [10.272875, -3.66904, 17.677385], [7.828462, 3.670421, 18.5777], [10.20406, -0.861928, 18.399914], [7.934003, -4.075976, 19.309125], [10.198079, 2.051289, 19.102393], [1.167487, 3.683814, 0.448221], [3.43014, 9.808882, 0.260778], [1.13508, 6.590574, 1.182052], [3.542578, 2.066125, 1.006291], [1.088131, 9.393197, 1.911106], [3.445145, 4.961578, 1.571768], [1.266109, 1.64685, 2.674455], [3.430583, 7.768683, 2.367176], [1.123699, 4.463212, 3.151535], [3.400599, 0.047848, 3.10845], [1.047634, 7.241661, 4.035226], [3.797901, 2.843805, 3.705008], [0.915666, -0.408032, 4.643132], [3.135, 5.707496, 4.419436], [9.231833, 2.631826, 14.125241], [3.205652, -2.689583, 14.45758], [8.825537, 5.314853, 13.448977], [1.937228, 0.819129, 13.726199], [9.510408, -2.416893, 12.815369], [2.119849, 3.763977, 13.103685], [9.109455, 0.415178, 12.157347], [2.175724, 6.493429, 12.134784], [9.153017, 3.330712, 11.393521], [2.368925, -1.235784, 11.785398], [9.139349, 6.098863, 10.543902], [2.172466, 1.670728, 11.014663], [9.253679, -1.648739, 10.120153], [2.256262, 4.452921, 10.168429], [9.163122, 1.258578, 9.382629], [2.157905, 7.354194, 9.433671], [9.262148, 4.044331, 8.533929], [2.275683, -0.390333, 9.020458], [9.0399, 6.93773, 7.770873], [2.277138, 2.373932, 8.157153], [9.237648, -0.788319, 7.418971], [2.304372, 5.303567, 7.388513], [9.301358, 1.936935, 6.435452], [1.898022, 8.128982, 6.744863], [9.458409, 4.888922, 5.845798], [2.584957, 0.39578, 6.119334], [8.189424, 8.389745, 5.101604], [2.180626, 3.077794, 5.437877], [3.625693, 0.002681, 15.130645], [5.852503, 6.11796, 14.917244], [2.960771, 2.876727, 15.84695], [5.702919, -1.549896, 15.526721], [3.349385, 5.691188, 16.458408], [5.596444, 1.206777, 16.415845], [3.299913, -2.027347, 17.187364], [5.452527, 4.078554, 16.900612], [3.258327, 0.786516, 17.98958], [5.633774, -3.666751, 17.677565], [3.183577, 3.669215, 18.577804], [5.565023, -0.862425, 18.376238], [3.285497, -4.070867, 19.317091], [5.556247, 2.053347, 19.100625], [5.770957, 3.688959, 0.436281], [8.072399, 9.816887, 0.281529], [5.787479, 6.591341, 1.165257], [8.168294, 2.104454, 1.022882], [5.734466, 9.402246, 1.903223], [8.08888, 4.909103, 1.584134], [5.948585, 1.657548, 2.678233], [8.058407, 7.756608, 2.381303], [5.776361, 4.49062, 3.100246], [8.039451, 0.064031, 3.150537], [5.680171, 7.233964, 4.028259], [8.545789, 2.77884, 3.820851], [5.551155, -0.426103, 4.634611], [7.789947, 5.700751, 4.410731], [4.595893, 2.631151, 14.123255], [7.842506, -2.688539, 14.453186], [4.187037, 5.31254, 13.450785], [6.577789, 0.820247, 13.720962], [4.874235, -2.418068, 12.813079], [6.757013, 3.768228, 13.097845], [4.472352, 0.414615, 12.158226], [6.811243, 6.493286, 12.128874], [4.518043, 3.331797, 11.39186], [7.005112, -1.232464, 11.777676], [4.502488, 6.097041, 10.540137], [6.807692, 1.672413, 11.01138], [4.619968, -1.647007, 10.119719], [6.893985, 4.451773, 10.151775], [4.535241, 1.256005, 9.378547], [6.790893, 7.350566, 9.424932], [4.607659, 4.039703, 8.532966], [6.913723, -0.389752, 9.006537], [4.405908, 6.936747, 7.761655], [6.913897, 2.395369, 8.134218], [4.597354, -0.787929, 7.423941], [6.938182, 5.280188, 7.372558], [4.672405, 1.947346, 6.427869], [6.532506, 8.11908, 6.736051], [4.820076, 4.868905, 5.817391], [7.210489, 0.391168, 6.115404], [3.556066, 8.39656, 5.1005], [6.825891, 3.051066, 5.329103]]}}, {"cell": "Σ13(31-40) tilt boundary with one V", "site": "in place of one Ti, 0.2 Å from site 8, 12 neighbours at 2.22–3.33 Å and the next at 3.69, +0.8 µB", "energy_from_the_grain_eV": -0.396, "dft_version": "0.2.0", "k_mesh": [4, 3, 2], "energy_eV": -280891.5530170651, "stress_GPa": [[-2.9515, -0.0476, -0.233], [-0.0476, -0.0846, 0.045], [-0.233, 0.045, -0.733]], "total_site_moment_bohr_magnetons": 0.58, "start_made_by": "relaxation in the learned potential PET-MAD", "start_angstrom": {"symbols": ["Ti", "Ti", "Ti", "Ti", "Ti", "Ti", "Ti", "Ti", "Ti", "Ti", "Ti", "Ti", "Ti", "Ti", "Ti", "Ti", "Ti", "Ti", "Ti", "Ti", "Ti", "Ti", "Ti", "Ti", "Ti", "Ti", "Ti", "Ti", "Ti", "Ti", "Ti", "Ti", "Ti", "Ti", "Ti", "Ti", "Ti", "Ti", "Ti", "Ti", "Ti", "Ti", "Ti", "Ti", "Ti", "Ti", "Ti", "Ti", "Ti", "Ti", "Ti", "Ti", "Ti", "Ti", "V", "Ti", "Ti", "Ti", "Ti", "Ti", "Ti", "Ti", "Ti", "Ti", "Ti", "Ti", "Ti", "Ti", "Ti", "Ti", "Ti", "Ti", "Ti", "Ti", "Ti", "Ti", "Ti", "Ti", "Ti", "Ti", "Ti", "Ti", "Ti", "Ti", "Ti", "Ti", "Ti", "Ti", "Ti", "Ti", "Ti", "Ti", "Ti", "Ti", "Ti", "Ti", "Ti", "Ti", "Ti", "Ti", "Ti", "Ti", "Ti", "Ti", "Ti", "Ti", "Ti", "Ti", "Ti", "Ti", "Ti", "Ti"], "cell": [[9.2738, 0.0, 0.0], [0.0, 10.582654, 0.0], [2.086605, -4.938572, 19.524311]], "positions": [[8.272476, 0.005548, 15.13237], [10.489978, 6.122725, 14.911771], [7.603244, 2.872257, 15.836475], [10.345407, -1.544592, 15.543897], [7.991821, 5.695141, 16.448496], [10.243912, 1.203758, 16.429005], [7.951401, -2.024236, 17.202723], [10.093729, 4.081786, 16.891378], [7.907326, 0.782614, 17.996889], [10.283949, -3.674307, 17.665584], [7.828605, 3.666718, 18.555153], [10.21976, -0.865648, 18.414732], [7.947016, -4.071572, 19.300597], [10.21271, 2.057477, 19.108539], [1.172153, 3.679309, 0.482289], [3.436012, 9.807765, 0.239738], [1.158397, 6.598997, 1.180275], [3.548776, 2.050491, 1.003284], [1.103654, 9.408193, 1.870599], [3.479155, 4.955725, 1.575899], [1.286396, 1.633001, 2.693443], [3.430305, 7.755234, 2.372267], [1.151068, 4.518068, 3.149791], [3.383645, 0.037805, 3.118729], [1.022778, 7.267691, 4.056401], [3.791499, 2.850178, 3.713276], [0.833776, -0.463743, 4.652761], [3.1377, 5.721962, 4.429713], [9.231827, 2.628176, 14.120724], [3.207726, -2.684044, 14.455287], [8.82434, 5.315393, 13.446705], [1.935902, 0.811762, 13.730782], [9.515655, -2.416679, 12.815358], [2.117944, 3.762245, 13.101016], [9.105117, 0.408966, 12.163004], [2.176943, 6.49404, 12.125639], [9.145993, 3.330637, 11.390545], [2.364606, -1.231283, 11.776727], [9.134905, 6.093632, 10.529729], [2.162151, 1.664116, 11.022072], [9.250067, -1.654778, 10.118504], [2.249598, 4.446692, 10.165974], [9.15465, 1.248057, 9.388185], [2.156455, 7.34835, 9.426405], [9.241073, 4.026321, 8.534101], [2.266692, -0.395358, 8.998427], [9.032806, 6.937354, 7.750435], [2.253052, 2.371977, 8.158621], [9.206095, -0.812159, 7.404055], [2.303963, 5.293915, 7.395577], [9.272069, 1.944496, 6.459251], [1.893157, 8.12152, 6.742306], [9.470808, 4.899736, 5.832021], [2.561828, 0.392695, 6.10714], [8.236689, 8.353382, 5.160027], [2.167773, 3.082938, 5.436139], [3.636189, 0.00526, 15.132536], [5.853763, 6.122083, 14.908863], [2.96638, 2.871224, 15.83922], [5.707948, -1.546325, 15.543556], [3.356054, 5.695136, 16.448434], [5.60793, 1.202294, 16.426239], [3.31014, -2.025669, 17.204358], [5.455554, 4.080829, 16.887384], [3.271521, 0.780671, 17.997315], [5.647202, -3.669946, 17.663264], [3.189732, 3.66606, 18.560796], [5.582165, -0.872745, 18.408207], [3.306096, -4.075837, 19.301282], [5.573294, 2.057329, 19.101896], [5.81104, 3.678973, 0.478401], [8.072582, 9.797659, 0.261732], [5.807844, 6.607701, 1.174153], [8.192156, 2.05908, 1.002422], [5.7153, 9.412879, 1.865572], [8.114679, 4.959373, 1.597756], [5.931233, 1.645211, 2.672223], [8.072844, 7.797856, 2.418895], [5.782584, 4.527891, 3.151101], [8.019079, 0.010251, 3.094839], [5.700182, 7.291706, 4.013613], [8.424938, 2.843159, 3.719463], [5.533781, -0.401749, 4.621672], [7.761333, 5.74633, 4.449396], [4.595194, 2.628666, 14.120037], [7.844813, -2.684542, 14.454927], [4.18685, 5.315054, 13.446377], [6.574493, 0.812147, 13.729817], [4.878351, -2.417202, 12.815147], [6.754927, 3.763292, 13.098515], [4.469195, 0.410355, 12.166162], [6.814301, 6.493974, 12.124179], [4.509198, 3.333334, 11.389165], [7.002164, -1.233752, 11.775064], [4.501446, 6.096783, 10.528376], [6.799273, 1.665005, 11.019984], [4.609293, -1.650335, 10.116588], [6.886549, 4.445484, 10.158904], [4.513694, 1.248044, 9.391169], [6.795719, 7.359676, 9.419001], [4.603931, 4.033643, 8.529886], [6.90085, -0.393871, 9.005748], [4.409969, 6.947113, 7.760386], [6.885474, 2.357986, 8.155978], [4.607632, -0.784447, 7.411925], [6.936669, 5.267911, 7.402496], [4.640275, 1.93254, 6.445168], [6.587127, 8.121465, 6.673818], [4.833026, 4.896512, 5.826757], [7.243582, 0.363919, 6.067962], [3.553868, 8.40769, 5.098934], [6.800552, 3.070923, 5.429349]]}, "relaxed_by_dft_angstrom": {"symbols": ["Ti", "Ti", "Ti", "Ti", "Ti", "Ti", "Ti", "Ti", "Ti", "Ti", "Ti", "Ti", "Ti", "Ti", "Ti", "Ti", "Ti", "Ti", "Ti", "Ti", "Ti", "Ti", "Ti", "Ti", "Ti", "Ti", "Ti", "Ti", "Ti", "Ti", "Ti", "Ti", "Ti", "Ti", "Ti", "Ti", "Ti", "Ti", "Ti", "Ti", "Ti", "Ti", "Ti", "Ti", "Ti", "Ti", "Ti", "Ti", "Ti", "Ti", "Ti", "Ti", "Ti", "Ti", "V", "Ti", "Ti", "Ti", "Ti", "Ti", "Ti", "Ti", "Ti", "Ti", "Ti", "Ti", "Ti", "Ti", "Ti", "Ti", "Ti", "Ti", "Ti", "Ti", "Ti", "Ti", "Ti", "Ti", "Ti", "Ti", "Ti", "Ti", "Ti", "Ti", "Ti", "Ti", "Ti", "Ti", "Ti", "Ti", "Ti", "Ti", "Ti", "Ti", "Ti", "Ti", "Ti", "Ti", "Ti", "Ti", "Ti", "Ti", "Ti", "Ti", "Ti", "Ti", "Ti", "Ti", "Ti", "Ti", "Ti", "Ti"], "cell": [[9.2738, 0.0, 0.0], [0.0, 10.582654, 0.0], [2.086605, -4.938572, 19.524311]], "positions": [[8.267312, 0.000186, 15.134062], [10.492657, 6.118671, 14.911155], [7.603452, 2.867564, 15.836868], [10.342476, -1.548848, 15.535405], [7.987784, 5.689446, 16.445676], [10.240266, 1.197796, 16.429956], [7.948198, -2.024131, 17.19725], [10.094062, 4.07935, 16.889505], [7.902417, 0.777291, 18.001414], [10.276566, -3.67419, 17.664198], [7.826907, 3.665548, 18.549209], [10.21613, -0.868504, 18.411679], [7.938909, -4.07165, 19.296767], [10.208178, 2.058306, 19.106844], [1.166447, 3.676949, 0.484839], [3.432284, 9.808578, 0.228024], [1.147364, 6.594891, 1.179455], [3.544443, 2.049138, 0.999625], [1.103875, 9.423927, 1.868432], [3.476285, 4.94893, 1.567031], [1.280686, 1.644567, 2.69789], [3.407595, 7.751772, 2.365671], [1.14185, 4.535542, 3.150979], [3.379491, 0.041841, 3.11968], [1.00648, 7.292344, 4.085977], [3.779828, 2.85579, 3.709552], [0.852939, -0.449878, 4.648033], [3.129006, 5.734609, 4.417785], [9.234075, 2.622916, 14.122669], [3.210638, -2.690386, 14.459979], [8.828555, 5.310147, 13.448256], [1.935954, 0.811317, 13.732405], [9.51262, -2.420358, 12.813633], [2.120614, 3.761602, 13.101478], [9.10897, 0.409385, 12.163102], [2.184669, 6.492711, 12.128319], [9.15193, 3.327898, 11.391805], [2.367293, -1.234309, 11.782577], [9.143157, 6.091788, 10.540206], [2.168518, 1.667985, 11.02236], [9.254846, -1.653906, 10.122483], [2.25676, 4.449655, 10.166781], [9.159667, 1.252558, 9.391207], [2.167259, 7.348952, 9.432746], [9.250157, 4.033568, 8.533334], [2.271485, -0.389442, 9.005136], [9.043962, 6.939838, 7.763936], [2.263828, 2.378087, 8.157624], [9.219581, -0.794517, 7.409599], [2.312742, 5.31052, 7.392092], [9.278737, 1.954812, 6.452978], [1.924975, 8.131875, 6.763922], [9.470926, 4.905018, 5.83277], [2.564607, 0.402019, 6.10411], [8.252808, 8.338545, 5.220564], [2.172766, 3.092561, 5.438812], [3.630572, 0.000601, 15.134064], [5.857183, 6.116055, 14.906178], [2.961915, 2.867311, 15.839579], [5.705161, -1.550952, 15.53358], [3.352269, 5.688768, 16.448232], [5.605928, 1.196844, 16.423538], [3.305727, -2.026236, 17.199819], [5.453517, 4.071134, 16.878263], [3.266598, 0.778671, 18.000115], [5.64122, -3.672516, 17.658585], [3.188379, 3.664643, 18.558075], [5.577232, -0.877474, 18.40097], [3.29691, -4.069464, 19.29763], [5.567426, 2.055241, 19.103612], [5.807138, 3.670393, 0.476441], [8.068574, 9.802222, 0.258024], [5.801933, 6.607966, 1.169947], [8.187822, 2.055716, 1.005884], [5.703266, 9.406806, 1.853943], [8.106802, 4.957408, 1.591902], [5.926947, 1.633744, 2.671239], [8.067463, 7.800972, 2.404379], [5.779687, 4.519703, 3.145504], [8.014558, -0.008679, 3.110937], [5.681084, 7.282634, 3.992262], [8.413026, 2.848702, 3.727133], [5.537307, -0.411476, 4.624842], [7.740403, 5.731205, 4.451083], [4.596816, 2.622862, 14.120818], [7.847177, -2.690187, 14.459358], [4.191187, 5.30898, 13.445155], [6.576892, 0.810356, 13.727373], [4.875738, -2.421996, 12.811151], [6.758058, 3.761635, 13.100928], [4.470042, 0.408509, 12.16571], [6.818007, 6.488331, 12.129392], [4.517415, 3.330298, 11.388951], [7.004255, -1.236363, 11.774891], [4.514503, 6.098079, 10.530788], [6.802815, 1.660734, 11.021396], [4.610651, -1.64899, 10.114071], [6.890734, 4.442936, 10.159903], [4.520354, 1.249688, 9.386804], [6.812265, 7.362267, 9.428407], [4.60756, 4.034287, 8.526195], [6.911206, -0.404296, 9.001562], [4.430761, 6.957002, 7.771503], [6.895991, 2.358893, 8.159361], [4.59743, -0.780798, 7.407547], [6.940576, 5.272867, 7.404454], [4.648127, 1.93767, 6.438344], [6.566106, 8.123996, 6.654382], [4.833985, 4.907176, 5.822565], [7.245625, 0.374678, 6.073728], [3.553946, 8.415607, 5.085951], [6.798233, 3.073659, 5.432946]]}}, {"cell": "clean (10-11) twin boundary", "k_mesh": [4, 6, 1], "energy_eV": -210366.14538684112, "stress_GPa": [[1.9174, 0.0083, -0.1148], [0.0083, -0.379, 0.297], [-0.1148, 0.297, -0.4918]], "total_site_moment_bohr_magnetons": 0.0, "start_made_by": "relaxation in the learned potential PET-MAD", "start_angstrom": {"symbols": ["Ti", "Ti", "Ti", "Ti", "Ti", "Ti", "Ti", "Ti", "Ti", "Ti", "Ti", "Ti", "Ti", "Ti", "Ti", "Ti", "Ti", "Ti", "Ti", "Ti", "Ti", "Ti", "Ti", "Ti", "Ti", "Ti", "Ti", "Ti", "Ti", "Ti", "Ti", "Ti", "Ti", "Ti", "Ti", "Ti", "Ti", "Ti", "Ti", "Ti", "Ti", "Ti", "Ti", "Ti", "Ti", "Ti", "Ti", "Ti", "Ti", "Ti", "Ti", "Ti", "Ti", "Ti", "Ti", "Ti", "Ti", "Ti", "Ti", "Ti", "Ti", "Ti", "Ti", "Ti", "Ti", "Ti", "Ti", "Ti", "Ti", "Ti", "Ti", "Ti", "Ti", "Ti", "Ti", "Ti", "Ti", "Ti", "Ti", "Ti", "Ti", "Ti", "Ti", "Ti"], "cell": [[8.8053, -0.0, 0.0], [-1.46755, 5.287906, 0.0], [-0.073378, 0.969449, 31.313173]], "positions": [[3.486124, 5.436102, 23.640529], [3.490704, 1.723911, 25.576501], [2.013436, 4.234139, 25.853377], [0.542851, 2.951038, 27.968863], [3.483304, 5.728514, 27.950425], [2.016021, 4.259084, 30.094539], [0.551189, 1.717879, 30.318815], [3.560421, 4.540173, 1.024664], [2.095589, 1.998968, 1.24894], [0.628306, 0.529538, 3.393053], [3.568759, 3.307015, 3.374616], [2.098174, 2.023913, 5.490102], [3.556006, 4.534141, 5.766978], [0.625486, 0.82195, 7.702949], [2.029194, 2.969499, 23.308551], [0.556047, 1.35005, 21.420337], [3.504996, 4.187497, 21.060325], [2.030999, 2.549173, 19.199311], [2.048123, 5.394744, 18.825165], [3.50841, 3.748591, 16.974285], [2.059592, 1.309107, 16.595718], [2.052018, 4.948945, 14.74776], [0.6032, 2.509461, 14.369194], [2.063487, 0.863308, 12.518314], [2.080611, 3.708879, 12.144168], [0.606614, 2.070555, 10.283154], [3.555563, 4.908002, 9.923141], [2.082416, 3.288553, 8.034928], [6.421224, 5.436102, 23.640529], [6.425804, 1.723911, 25.576501], [4.948536, 4.234139, 25.853377], [3.477951, 2.951038, 27.968863], [6.418404, 5.728514, 27.950425], [4.951121, 4.259084, 30.094539], [3.486289, 1.717879, 30.318815], [6.495521, 4.540173, 1.024664], [5.030689, 1.998968, 1.24894], [3.563406, 0.529538, 3.393053], [6.503859, 3.307015, 3.374616], [5.033274, 2.023913, 5.490102], [6.491106, 4.534141, 5.766978], [3.560586, 0.82195, 7.702949], [4.964294, 2.969499, 23.308551], [3.491147, 1.35005, 21.420337], [6.440096, 4.187497, 21.060325], [4.966099, 2.549173, 19.199311], [4.983223, 5.394744, 18.825165], [6.44351, 3.748591, 16.974285], [4.994692, 1.309107, 16.595718], [4.987118, 4.948945, 14.74776], [3.5383, 2.509461, 14.369194], [4.998587, 0.863308, 12.518314], [5.015711, 3.708879, 12.144168], [3.541714, 2.070555, 10.283154], [6.490663, 4.908002, 9.923141], [5.017516, 3.288553, 8.034928], [0.551024, 5.436102, 23.640529], [0.555604, 1.723911, 25.576501], [-0.921664, 4.234139, 25.853377], [6.413051, 2.951038, 27.968863], [0.548204, 5.728514, 27.950425], [-0.919079, 4.259084, 30.094539], [6.421389, 1.717879, 30.318815], [0.625321, 4.540173, 1.024664], [7.965789, 1.998968, 1.24894], [6.498506, 0.529538, 3.393053], [0.633659, 3.307015, 3.374616], [7.968374, 2.023913, 5.490102], [0.620906, 4.534141, 5.766978], [6.495686, 0.82195, 7.702949], [7.899394, 2.969499, 23.308551], [6.426247, 1.35005, 21.420337], [0.569896, 4.187497, 21.060325], [7.901199, 2.549173, 19.199311], [-0.886977, 5.394744, 18.825165], [0.57331, 3.748591, 16.974285], [7.929792, 1.309107, 16.595718], [-0.883082, 4.948945, 14.74776], [6.4734, 2.509461, 14.369194], [7.933687, 0.863308, 12.518314], [-0.854489, 3.708879, 12.144168], [6.476814, 2.070555, 10.283154], [0.620463, 4.908002, 9.923141], [-0.852684, 3.288553, 8.034928]]}, "relaxed_by_dft_angstrom": {"symbols": ["Ti", "Ti", "Ti", "Ti", "Ti", "Ti", "Ti", "Ti", "Ti", "Ti", "Ti", "Ti", "Ti", "Ti", "Ti", "Ti", "Ti", "Ti", "Ti", "Ti", "Ti", "Ti", "Ti", "Ti", "Ti", "Ti", "Ti", "Ti", "Ti", "Ti", "Ti", "Ti", "Ti", "Ti", "Ti", "Ti", "Ti", "Ti", "Ti", "Ti", "Ti", "Ti", "Ti", "Ti", "Ti", "Ti", "Ti", "Ti", "Ti", "Ti", "Ti", "Ti", "Ti", "Ti", "Ti", "Ti", "Ti", "Ti", "Ti", "Ti", "Ti", "Ti", "Ti", "Ti", "Ti", "Ti", "Ti", "Ti", "Ti", "Ti", "Ti", "Ti", "Ti", "Ti", "Ti", "Ti", "Ti", "Ti", "Ti", "Ti", "Ti", "Ti", "Ti", "Ti"], "cell": [[8.8053, 0.0, 0.0], [-1.46755, 5.287906, 0.0], [-0.073378, 0.969449, 31.313173]], "positions": [[3.495286, 5.414456, 23.63594], [3.494652, 1.707471, 25.536297], [2.023453, 4.215751, 25.852533], [0.554068, 2.956346, 27.962268], [3.489871, 5.748814, 27.931642], [2.02027, 4.261156, 30.074581], [0.552258, 1.728696, 30.354635], [3.559352, 4.529356, 0.988843], [2.09134, 1.996896, 1.268897], [0.621739, 0.509238, 3.411836], [3.557542, 3.301706, 3.381211], [2.088157, 2.042301, 5.490946], [3.552058, 4.550581, 5.807181], [0.616324, 0.843596, 7.707539], [2.031868, 2.946477, 23.2965], [0.565775, 1.336462, 21.414758], [3.506016, 4.17412, 21.056302], [2.039961, 2.541914, 19.194436], [2.046486, 5.387071, 18.822816], [3.515363, 3.746804, 16.9704], [2.055124, 1.305577, 16.597514], [2.056486, 4.952475, 14.745965], [0.596247, 2.511248, 14.373079], [2.065124, 0.870981, 12.520663], [2.071649, 3.716138, 12.149042], [0.605594, 2.083932, 10.287177], [3.545835, 4.92159, 9.92872], [2.079742, 3.311575, 8.046978], [6.430386, 5.414456, 23.63594], [6.429752, 1.707471, 25.536297], [4.958553, 4.215751, 25.852533], [3.489168, 2.956346, 27.962268], [6.424971, 5.748814, 27.931642], [4.95537, 4.261156, 30.074581], [3.487358, 1.728696, 30.354635], [6.494452, 4.529356, 0.988843], [5.02644, 1.996896, 1.268897], [3.556839, 0.509238, 3.411836], [6.492642, 3.301706, 3.381211], [5.023257, 2.042301, 5.490946], [6.487158, 4.550581, 5.807181], [3.551424, 0.843596, 7.707539], [4.966968, 2.946477, 23.2965], [3.500875, 1.336462, 21.414758], [6.441116, 4.17412, 21.056302], [4.975061, 2.541914, 19.194436], [4.981586, 5.387071, 18.822816], [6.450463, 3.746804, 16.9704], [4.990224, 1.305577, 16.597514], [4.991586, 4.952475, 14.745965], [3.531347, 2.511248, 14.373079], [5.000224, 0.870981, 12.520663], [5.006749, 3.716138, 12.149042], [3.540694, 2.083932, 10.287177], [6.480935, 4.92159, 9.92872], [5.014842, 3.311575, 8.046978], [0.560186, 5.414456, 23.63594], [0.559552, 1.707471, 25.536297], [-0.911647, 4.215751, 25.852533], [6.424268, 2.956346, 27.962268], [0.554771, 5.748814, 27.931642], [-0.91483, 4.261156, 30.074581], [6.422458, 1.728696, 30.354635], [0.624252, 4.529356, 0.988843], [7.96154, 1.996896, 1.268897], [6.491939, 0.509238, 3.411836], [0.622442, 3.301706, 3.381211], [7.958357, 2.042301, 5.490946], [0.616958, 4.550581, 5.807181], [6.486524, 0.843596, 7.707539], [7.902068, 2.946477, 23.2965], [6.435975, 1.336462, 21.414758], [0.570916, 4.17412, 21.056302], [7.910161, 2.541914, 19.194436], [-0.888614, 5.387071, 18.822816], [0.580263, 3.746804, 16.9704], [7.925324, 1.305577, 16.597514], [-0.878614, 4.952475, 14.745965], [6.466447, 2.511248, 14.373079], [7.935324, 0.870981, 12.520663], [-0.863451, 3.716138, 12.149042], [6.475794, 2.083932, 10.287177], [0.610735, 4.92159, 9.92872], [-0.855358, 3.311575, 8.046978]]}}, {"cell": "(10-11) twin boundary with one V", "site": "in place of one Ti, 0.0 Å from site 2, with like sites only 2.94 Å apart, 11 neighbours at 2.64–2.94 Å and the next at 3.98, +1.4 µB", "energy_from_the_grain_eV": -0.113, "dft_version": "0.2.0", "k_mesh": [4, 6, 1], "energy_eV": -210778.50187860895, "stress_GPa": [[2.1601, 0.0102, -0.1059], [0.0102, -0.2459, 0.2728], [-0.1059, 0.2728, -0.2256]], "total_site_moment_bohr_magnetons": 0.93, "start_made_by": "relaxation in the learned potential PET-MAD", "start_angstrom": {"symbols": ["Ti", "Ti", "Ti", "Ti", "Ti", "Ti", "Ti", "Ti", "Ti", "Ti", "Ti", "Ti", "Ti", "Ti", "Ti", "Ti", "Ti", "Ti", "Ti", "Ti", "Ti", "Ti", "Ti", "Ti", "Ti", "Ti", "Ti", "Ti", "Ti", "Ti", "Ti", "Ti", "Ti", "Ti", "Ti", "Ti", "Ti", "Ti", "Ti", "Ti", "Ti", "Ti", "Ti", "Ti", "Ti", "Ti", "Ti", "Ti", "Ti", "Ti", "Ti", "Ti", "Ti", "Ti", "Ti", "Ti", "Ti", "Ti", "Ti", "Ti", "Ti", "Ti", "Ti", "Ti", "Ti", "Ti", "V", "Ti", "Ti", "Ti", "Ti", "Ti", "Ti", "Ti", "Ti", "Ti", "Ti", "Ti", "Ti", "Ti", "Ti", "Ti", "Ti", "Ti"], "cell": [[8.8053, 0.0, 0.0], [-1.46755, 5.287906, 0.0], [-0.073378, 0.969449, 31.313173]], "positions": [[3.499079, 5.420798, 23.649597], [3.499516, 1.711483, 25.556789], [2.028816, 4.220553, 25.871303], [0.552842, 2.960161, 27.98488], [3.49661, 5.753589, 27.963372], [2.014392, 4.254533, 30.092617], [0.56395, 1.721999, 30.379575], [3.572219, 4.520132, 0.992825], [2.082409, 2.006806, 1.306203], [0.667077, 0.5182, 3.416311], [3.510027, 3.290254, 3.388188], [2.074406, 2.056328, 5.468217], [3.563786, 4.542577, 5.819959], [0.626384, 0.835333, 7.694177], [2.035126, 2.951009, 23.312495], [0.56942, 1.343549, 21.423448], [3.508253, 4.178972, 21.067077], [2.042992, 2.548679, 19.198077], [2.048288, 5.392046, 18.828711], [3.517102, 3.75351, 16.969285], [2.055741, 1.310228, 16.597888], [2.058174, 4.958425, 14.740534], [0.596101, 2.515894, 14.369878], [2.066291, 0.875676, 12.515302], [2.072747, 3.719244, 12.140794], [0.603256, 2.086213, 10.273287], [3.544038, 4.927601, 9.908003], [2.066974, 3.307975, 8.036801], [6.433358, 5.421104, 23.648396], [6.434198, 1.710548, 25.557211], [4.962625, 4.221416, 25.871854], [3.490337, 2.959153, 27.986189], [6.433433, 5.751398, 27.963933], [4.958158, 4.260646, 30.100176], [3.486398, 1.730598, 30.39113], [6.497319, 4.515796, 0.986565], [5.031737, 1.996112, 1.315424], [3.52772, 0.459483, 3.42335], [6.54974, 3.3047, 3.391922], [5.025861, 2.039731, 5.461014], [6.485693, 4.536979, 5.826939], [3.542116, 0.846092, 7.684627], [4.970443, 2.951066, 23.312343], [3.503957, 1.343201, 21.423775], [6.443205, 4.179717, 21.066513], [4.977612, 2.548925, 19.197915], [4.982756, 5.392478, 18.828412], [6.45194, 3.752633, 16.968573], [4.990712, 1.310471, 16.598448], [4.992458, 4.957812, 14.738643], [3.53211, 2.515759, 14.369189], [4.999026, 0.876002, 12.508526], [5.005609, 3.721727, 12.137172], [3.540612, 2.087268, 10.270536], [6.482086, 4.922929, 9.90857], [5.011099, 3.311927, 8.033642], [0.563742, 5.420452, 23.65085], [0.56161, 1.711916, 25.555253], [-0.910175, 4.221765, 25.868423], [6.427047, 2.960386, 27.982014], [0.559594, 5.752663, 27.95573], [-0.896623, 4.256199, 30.102652], [6.425743, 1.734755, 30.385257], [0.621368, 4.507849, 1.082292], [7.982753, 1.998975, 1.327566], [6.492134, 0.479558, 3.422869], [0.617063, 3.257779, 3.390985], [7.978658, 2.041745, 5.449938], [0.607987, 4.535304, 5.719735], [6.48548, 0.85155, 7.691189], [7.904592, 2.95139, 23.310712], [6.438493, 1.343556, 21.422619], [0.573409, 4.179633, 21.066886], [7.912632, 2.548495, 19.198573], [-0.887434, 5.392287, 18.828494], [0.582221, 3.753067, 16.970335], [7.925579, 1.310435, 16.598614], [-0.878577, 4.957989, 14.741819], [6.466301, 2.51492, 14.367683], [7.936972, 0.874596, 12.509292], [-0.863974, 3.718799, 12.142338], [6.478286, 2.086397, 10.276818], [0.610209, 4.925321, 9.923023], [-0.838956, 3.308626, 8.02943]]}, "relaxed_by_dft_angstrom": {"symbols": ["Ti", "Ti", "Ti", "Ti", "Ti", "Ti", "Ti", "Ti", "Ti", "Ti", "Ti", "Ti", "Ti", "Ti", "Ti", "Ti", "Ti", "Ti", "Ti", "Ti", "Ti", "Ti", "Ti", "Ti", "Ti", "Ti", "Ti", "Ti", "Ti", "Ti", "Ti", "Ti", "Ti", "Ti", "Ti", "Ti", "Ti", "Ti", "Ti", "Ti", "Ti", "Ti", "Ti", "Ti", "Ti", "Ti", "Ti", "Ti", "Ti", "Ti", "Ti", "Ti", "Ti", "Ti", "Ti", "Ti", "Ti", "Ti", "Ti", "Ti", "Ti", "Ti", "Ti", "Ti", "Ti", "Ti", "V", "Ti", "Ti", "Ti", "Ti", "Ti", "Ti", "Ti", "Ti", "Ti", "Ti", "Ti", "Ti", "Ti", "Ti", "Ti", "Ti", "Ti"], "cell": [[8.8053, 0.0, 0.0], [-1.46755, 5.287906, 0.0], [-0.073378, 0.969449, 31.313173]], "positions": [[3.50016, 5.414028, 23.647189], [3.505457, 1.707583, 25.552953], [2.034289, 4.211865, 25.874318], [0.5598, 2.953185, 27.987007], [3.498316, 5.745287, 27.964474], [2.009987, 4.254829, 30.086845], [0.566938, 1.721295, 30.385924], [3.580053, 4.529404, 0.984005], [2.100507, 2.000052, 1.27546], [0.647574, 0.549965, 3.4097], [3.50328, 3.307618, 3.380535], [2.09128, 2.053677, 5.48551], [3.56562, 4.555461, 5.818266], [0.626811, 0.844748, 7.690926], [2.037331, 2.945087, 23.311315], [0.571291, 1.3369, 21.424319], [3.510174, 4.174451, 21.065506], [2.04277, 2.544808, 19.200128], [2.048483, 5.389173, 18.830707], [3.516428, 3.75092, 16.973074], [2.056446, 1.308743, 16.600278], [2.058337, 4.957927, 14.743795], [0.595075, 2.516953, 14.373447], [2.06534, 0.877082, 12.52169], [2.072266, 3.71946, 12.142472], [0.601707, 2.08945, 10.279562], [3.548956, 4.927289, 9.913947], [2.065764, 3.31475, 8.047406], [6.43757, 5.414604, 23.647878], [6.434173, 1.70727, 25.547423], [4.963819, 4.215059, 25.870866], [3.498532, 2.950257, 27.984068], [6.428497, 5.743661, 27.95416], [4.959748, 4.251127, 30.10138], [3.472245, 1.724713, 30.387585], [6.49033, 4.515537, 0.994175], [5.028087, 1.994587, 1.314273], [3.525763, 0.501698, 3.416552], [6.55673, 3.300611, 3.382791], [5.023438, 2.049275, 5.453815], [6.481915, 4.541137, 5.815063], [3.53633, 0.848042, 7.68371], [4.972271, 2.945938, 23.310169], [3.505518, 1.337189, 21.424834], [6.4448, 4.175025, 21.065281], [4.978813, 2.544622, 19.200322], [4.98415, 5.388722, 18.829803], [6.451967, 3.750907, 16.971227], [4.990944, 1.309222, 16.600926], [4.992349, 4.957256, 14.745253], [3.532107, 2.515909, 14.374512], [4.99499, 0.877719, 12.512993], [5.004616, 3.723487, 12.144184], [3.543618, 2.092158, 10.27634], [6.479371, 4.923959, 9.915753], [5.010532, 3.313332, 8.029809], [0.566365, 5.413478, 23.653462], [0.561855, 1.708995, 25.551991], [-0.90875, 4.214823, 25.868485], [6.431639, 2.952139, 27.97333], [0.559519, 5.745492, 27.936071], [-0.892274, 4.251977, 30.095351], [6.435567, 1.730221, 30.364963], [0.619329, 4.532905, 1.074008], [7.958933, 1.983018, 1.283869], [6.490623, 0.483394, 3.414335], [0.60872, 3.270392, 3.391598], [7.955359, 2.034697, 5.48143], [0.606237, 4.560416, 5.750329], [6.491019, 0.856402, 7.701461], [7.907768, 2.945838, 23.308423], [6.440294, 1.337325, 21.424261], [0.57566, 4.174501, 21.067599], [7.913488, 2.544684, 19.201102], [-0.88602, 5.388739, 18.829657], [0.58292, 3.751015, 16.972652], [7.925894, 1.309435, 16.601089], [-0.880137, 4.957584, 14.745598], [6.466348, 2.51445, 14.370185], [7.938104, 0.876087, 12.513621], [-0.862717, 3.72122, 12.145919], [6.47451, 2.087178, 10.287073], [0.609851, 4.932397, 9.934211], [-0.839298, 3.31003, 8.039995]]}}, {"cell": "(10-11) twin boundary with one V", "site": "in place of one Ti, 0.1 Å from site 5, with like sites only 2.82 Å apart, 12 neighbours at 2.67–3.05 Å and the next at 4.00, +1.7 µB", "energy_from_the_grain_eV": -0.063, "dft_version": "0.2.0", "k_mesh": [4, 6, 1], "energy_eV": -210778.45317484016, "stress_GPa": [[2.1958, 0.0081, -0.1145], [0.0081, -0.2514, 0.3022], [-0.1145, 0.3022, -0.3496]], "total_site_moment_bohr_magnetons": 0.91, "start_made_by": "relaxation in the learned potential PET-MAD", "start_angstrom": {"symbols": ["Ti", "Ti", "Ti", "Ti", "Ti", "V", "Ti", "Ti", "Ti", "Ti", "Ti", "Ti", "Ti", "Ti", "Ti", "Ti", "Ti", "Ti", "Ti", "Ti", "Ti", "Ti", "Ti", "Ti", "Ti", "Ti", "Ti", "Ti", "Ti", "Ti", "Ti", "Ti", "Ti", "Ti", "Ti", "Ti", "Ti", "Ti", "Ti", "Ti", "Ti", "Ti", "Ti", "Ti", "Ti", "Ti", "Ti", "Ti", "Ti", "Ti", "Ti", "Ti", "Ti", "Ti", "Ti", "Ti", "Ti", "Ti", "Ti", "Ti", "Ti", "Ti", "Ti", "Ti", "Ti", "Ti", "Ti", "Ti", "Ti", "Ti", "Ti", "Ti", "Ti", "Ti", "Ti", "Ti", "Ti", "Ti", "Ti", "Ti", "Ti", "Ti", "Ti", "Ti"], "cell": [[8.8053, 0.0, 0.0], [-1.46755, 5.287906, 0.0], [-0.073378, 0.969449, 31.313173]], "positions": [[3.494551, 5.42641, 23.648825], [3.498823, 1.713961, 25.570779], [2.030126, 4.226523, 25.841479], [0.590601, 2.966289, 28.004236], [3.460035, 5.751777, 28.005467], [2.028336, 4.26374, 30.08295], [0.582044, 1.781395, 30.382401], [3.54654, 4.515383, 0.938941], [2.117789, 2.005699, 1.203275], [0.634627, 0.497725, 3.389367], [3.544973, 3.292531, 3.364175], [2.086689, 2.033557, 5.485943], [3.554154, 4.541861, 5.792688], [0.619792, 0.835205, 7.706174], [2.033332, 2.953008, 23.307991], [0.564857, 1.345405, 21.428374], [3.509452, 4.181509, 21.070062], [2.041244, 2.549063, 19.206312], [2.047074, 5.392297, 18.833093], [3.517089, 3.751385, 16.979089], [2.055346, 1.308676, 16.605736], [2.058272, 4.954614, 14.750957], [0.597331, 2.51228, 14.37782], [2.067523, 0.870312, 12.522227], [2.073855, 3.714268, 12.150876], [0.606999, 2.080889, 10.285951], [3.547434, 4.918104, 9.927334], [2.082477, 3.305691, 8.042251], [6.435568, 5.419868, 23.659564], [6.428385, 1.716054, 25.552845], [4.958039, 4.226867, 25.8874], [3.448757, 3.000401, 27.998642], [6.427495, 5.761624, 27.971041], [4.91327, 4.265182, 30.088312], [3.455713, 1.675846, 30.323222], [6.495409, 4.518433, 0.96881], [5.025728, 1.998413, 1.288707], [3.555983, 0.501717, 3.406845], [6.494422, 3.291843, 3.381084], [5.02637, 2.03327, 5.478588], [6.493728, 4.540168, 5.806484], [3.553995, 0.836107, 7.700261], [4.963969, 2.955625, 23.323596], [3.504152, 1.344913, 21.425671], [6.442972, 4.180657, 21.076347], [4.978095, 2.548625, 19.205655], [4.983589, 5.392894, 18.837672], [6.451958, 3.751327, 16.977125], [4.991723, 1.308948, 16.606379], [4.992787, 4.953967, 14.749469], [3.532568, 2.511843, 14.378725], [5.001704, 0.870732, 12.521231], [5.008016, 3.714839, 12.150164], [3.542265, 2.080782, 10.282809], [6.482162, 4.916842, 9.924656], [5.014061, 3.305511, 8.039479], [0.561099, 5.426424, 23.655847], [0.56324, 1.70827, 25.567706], [-0.912415, 4.21923, 25.886031], [6.421564, 2.965709, 27.976741], [0.598496, 5.716983, 27.962898], [-0.867883, 4.283646, 30.081498], [6.445239, 1.757343, 30.368419], [0.649504, 4.494045, 0.953883], [7.953577, 1.996581, 1.281894], [6.497982, 0.491896, 3.401511], [0.632878, 3.292315, 3.375545], [7.964046, 2.026423, 5.476984], [0.615059, 4.542272, 5.793938], [6.485899, 0.838286, 7.700841], [7.908956, 2.950315, 23.327117], [6.439065, 1.346419, 21.433849], [0.569729, 4.181121, 21.072932], [7.911267, 2.548745, 19.205323], [-0.887853, 5.391842, 18.836034], [0.581239, 3.751274, 16.978054], [7.926273, 1.308557, 16.606585], [-0.877935, 4.955042, 14.749851], [6.46811, 2.511514, 14.378138], [7.93659, 0.870201, 12.520053], [-0.862488, 3.714447, 12.150518], [6.477944, 2.080674, 10.283039], [0.612238, 4.91704, 9.927789], [-0.851186, 3.304377, 8.039392]]}, "relaxed_by_dft_angstrom": {"symbols": ["Ti", "Ti", "Ti", "Ti", "Ti", "V", "Ti", "Ti", "Ti", "Ti", "Ti", "Ti", "Ti", "Ti", "Ti", "Ti", "Ti", "Ti", "Ti", "Ti", "Ti", "Ti", "Ti", "Ti", "Ti", "Ti", "Ti", "Ti", "Ti", "Ti", "Ti", "Ti", "Ti", "Ti", "Ti", "Ti", "Ti", "Ti", "Ti", "Ti", "Ti", "Ti", "Ti", "Ti", "Ti", "Ti", "Ti", "Ti", "Ti", "Ti", "Ti", "Ti", "Ti", "Ti", "Ti", "Ti", "Ti", "Ti", "Ti", "Ti", "Ti", "Ti", "Ti", "Ti", "Ti", "Ti", "Ti", "Ti", "Ti", "Ti", "Ti", "Ti", "Ti", "Ti", "Ti", "Ti", "Ti", "Ti", "Ti", "Ti", "Ti", "Ti", "Ti", "Ti"], "cell": [[8.8053, 0.0, 0.0], [-1.46755, 5.287906, 0.0], [-0.073378, 0.969449, 31.313173]], "positions": [[3.496621, 5.412175, 23.646741], [3.502405, 1.708088, 25.551972], [2.02885, 4.205714, 25.840957], [0.584269, 2.959681, 27.994189], [3.467686, 5.764297, 27.925556], [2.033839, 4.290535, 30.16957], [0.568639, 1.733599, 30.366674], [3.567184, 4.547967, 0.993928], [2.109803, 2.000486, 1.237474], [0.631986, 0.505375, 3.400269], [3.553958, 3.301297, 3.373631], [2.085558, 2.044112, 5.495174], [3.551321, 4.551397, 5.806247], [0.617891, 0.846817, 7.710181], [2.036611, 2.939811, 23.293946], [0.568085, 1.331061, 21.420414], [3.514833, 4.168676, 21.064788], [2.043326, 2.540235, 19.205218], [2.048304, 5.383507, 18.830055], [3.519267, 3.746809, 16.977711], [2.057058, 1.3057, 16.605927], [2.057313, 4.955245, 14.751057], [0.596662, 2.513409, 14.377994], [2.065996, 0.875717, 12.524157], [2.072058, 3.720165, 12.152845], [0.604102, 2.089365, 10.290686], [3.5458, 4.92703, 9.931416], [2.079065, 3.317372, 8.049742], [6.441002, 5.40562, 23.645824], [6.438917, 1.702957, 25.536534], [4.96831, 4.209689, 25.879228], [3.457141, 2.979805, 27.996027], [6.430889, 5.752122, 27.953758], [4.926096, 4.270175, 30.083629], [3.471456, 1.670249, 30.324433], [6.495064, 4.51921, 0.97672], [5.020038, 2.004323, 1.265901], [3.552287, 0.509397, 3.413518], [6.492196, 3.304204, 3.379728], [5.024509, 2.046034, 5.488935], [6.489301, 4.551548, 5.810238], [3.550461, 0.847817, 7.706359], [4.967156, 2.944798, 23.313212], [3.509691, 1.330051, 21.421739], [6.445328, 4.168994, 21.063555], [4.979153, 2.538714, 19.200728], [4.984786, 5.384521, 18.835608], [6.452048, 3.747626, 16.977061], [4.993166, 1.305061, 16.603664], [4.993508, 4.954829, 14.749414], [3.531295, 2.513857, 14.379603], [4.999982, 0.876045, 12.524575], [5.005936, 3.720428, 12.152318], [3.539895, 2.089412, 10.288457], [6.480901, 4.926185, 9.929104], [5.012534, 3.316112, 8.047203], [0.566572, 5.412694, 23.650633], [0.562153, 1.70375, 25.555776], [-0.911534, 4.20458, 25.875203], [6.429013, 2.957467, 27.972387], [0.581531, 5.753194, 27.915008], [-0.888046, 4.270983, 30.088519], [6.434643, 1.746353, 30.356122], [0.624236, 4.531647, 0.99602], [7.956165, 1.987306, 1.273385], [6.489213, 0.508557, 3.415328], [0.628831, 3.29591, 3.380256], [7.960281, 2.042823, 5.484753], [0.615231, 4.550385, 5.804147], [6.484309, 0.848298, 7.707263], [7.915582, 2.942183, 23.313354], [6.440892, 1.33288, 21.431243], [0.57269, 4.169904, 21.066707], [7.915316, 2.538878, 19.201577], [-0.883975, 5.383292, 18.830037], [0.583208, 3.746144, 16.975238], [7.925368, 1.305734, 16.604448], [-0.877254, 4.955204, 14.751829], [6.467271, 2.51366, 14.379065], [7.934988, 0.875511, 12.522981], [-0.864228, 3.720843, 12.154222], [6.47596, 2.089292, 10.289778], [0.609303, 4.926447, 9.931709], [-0.854773, 3.314505, 8.045383]]}}, {"cell": "(10-11) twin boundary with one V", "site": "in place of one Ti, 0.1 Å from site 7, with like sites only 2.94 Å apart, 12 neighbours at 2.79–2.99 Å and the next at 3.94, +1.7 µB", "energy_from_the_grain_eV": -0.061, "dft_version": "0.2.0", "k_mesh": [4, 6, 1], "energy_eV": -210778.45128856535, "stress_GPa": [[2.1735, -0.0778, 0.0487], [-0.0778, -0.211, 0.2957], [0.0487, 0.2957, -0.327]], "total_site_moment_bohr_magnetons": 1.13, "start_made_by": "relaxation in the learned potential PET-MAD", "start_angstrom": {"symbols": ["Ti", "Ti", "Ti", "Ti", "Ti", "Ti", "Ti", "Ti", "Ti", "Ti", "Ti", "Ti", "Ti", "Ti", "Ti", "Ti", "Ti", "Ti", "Ti", "Ti", "Ti", "Ti", "Ti", "Ti", "Ti", "Ti", "Ti", "Ti", "Ti", "Ti", "Ti", "Ti", "Ti", "Ti", "Ti", "Ti", "Ti", "Ti", "Ti", "Ti", "Ti", "Ti", "Ti", "Ti", "Ti", "Ti", "Ti", "Ti", "Ti", "Ti", "Ti", "Ti", "Ti", "Ti", "Ti", "Ti", "V", "Ti", "Ti", "Ti", "Ti", "Ti", "Ti", "Ti", "Ti", "Ti", "Ti", "Ti", "Ti", "Ti", "Ti", "Ti", "Ti", "Ti", "Ti", "Ti", "Ti", "Ti", "Ti", "Ti", "Ti", "Ti", "Ti", "Ti"], "cell": [[8.8053, 0.0, 0.0], [-1.46755, 5.287906, 0.0], [-0.073378, 0.969449, 31.313173]], "positions": [[3.453817, 5.415843, 23.633842], [3.460513, 1.72448, 25.474876], [1.979084, 4.263824, 25.820519], [0.553362, 2.965201, 27.947415], [3.4921, 5.759087, 27.900594], [2.031431, 4.257974, 30.061326], [0.545409, 1.732598, 30.34684], [3.559748, 4.528189, 0.98366], [2.092601, 1.995855, 1.265563], [0.625318, 0.505239, 3.408465], [3.555934, 3.297239, 3.378931], [2.08816, 2.038045, 5.492906], [3.552818, 4.546021, 5.807766], [0.616989, 0.839824, 7.713764], [1.995987, 2.937241, 23.328707], [0.591975, 1.311172, 21.464738], [3.519206, 4.178813, 21.055681], [2.041795, 2.542455, 19.220346], [2.043558, 5.385565, 18.856752], [3.517145, 3.745733, 16.996696], [2.06143, 1.301881, 16.62393], [2.059645, 4.950494, 14.762472], [0.599773, 2.507094, 14.392717], [2.068301, 0.868237, 12.533752], [2.073938, 3.712438, 12.16371], [0.607007, 2.081494, 10.296503], [3.547268, 4.91809, 9.94159], [2.081688, 3.308423, 8.052367], [6.472966, 5.444158, 23.637567], [6.42508, 1.715215, 25.517992], [4.961616, 4.22284, 25.843133], [3.475893, 2.962144, 27.935906], [6.433188, 5.759641, 27.901819], [4.954978, 4.263815, 30.050997], [3.496113, 1.733363, 30.337857], [6.495732, 4.526729, 0.984627], [5.027188, 1.996923, 1.256325], [3.560918, 0.504718, 3.407625], [6.487781, 3.298186, 3.38087], [5.023265, 2.037723, 5.494982], [6.487792, 4.546438, 5.809752], [3.552451, 0.839322, 7.714626], [4.996108, 2.974871, 23.294723], [3.48991, 1.334488, 21.4766], [6.430572, 4.183231, 21.056396], [4.98087, 2.533532, 19.216256], [4.98856, 5.387997, 18.839486], [6.459302, 3.74027, 16.999755], [4.990169, 1.303708, 16.617162], [4.997021, 4.948093, 14.768656], [3.532758, 2.508141, 14.393362], [5.004204, 0.868349, 12.537095], [5.008998, 3.712267, 12.166663], [3.542912, 2.081327, 10.296592], [6.482378, 4.917246, 9.940418], [5.015758, 3.308224, 8.052671], [0.563397, 5.429268, 23.640025], [0.605467, 1.677855, 25.533066], [-0.877211, 4.221539, 25.811392], [6.427472, 2.967039, 27.950175], [0.549549, 5.746347, 27.961002], [-0.924273, 4.261294, 30.071046], [6.42242, 1.730646, 30.345902], [0.625575, 4.527662, 0.974459], [7.962194, 1.994863, 1.267436], [6.492718, 0.506048, 3.40877], [0.619735, 3.299793, 3.377701], [7.958539, 2.037808, 5.492329], [0.61738, 4.54667, 5.80766], [6.486467, 0.839588, 7.714992], [7.92714, 3.008543, 23.280134], [6.435988, 1.339196, 21.443107], [0.595105, 4.182323, 21.125873], [7.922709, 2.538154, 19.231039], [-0.873663, 5.387434, 18.849734], [0.586892, 3.743107, 16.992148], [7.93177, 1.303344, 16.625089], [-0.874431, 4.950126, 14.765664], [6.471263, 2.507338, 14.394945], [7.938055, 0.867741, 12.534993], [-0.861429, 3.711512, 12.165756], [6.478204, 2.081428, 10.296661], [0.611347, 4.917379, 9.939391], [-0.85438, 3.308286, 8.051137]]}, "relaxed_by_dft_angstrom": {"symbols": ["Ti", "Ti", "Ti", "Ti", "Ti", "Ti", "Ti", "Ti", "Ti", "Ti", "Ti", "Ti", "Ti", "Ti", "Ti", "Ti", "Ti", "Ti", "Ti", "Ti", "Ti", "Ti", "Ti", "Ti", "Ti", "Ti", "Ti", "Ti", "Ti", "Ti", "Ti", "Ti", "Ti", "Ti", "Ti", "Ti", "Ti", "Ti", "Ti", "Ti", "Ti", "Ti", "Ti", "Ti", "Ti", "Ti", "Ti", "Ti", "Ti", "Ti", "Ti", "Ti", "Ti", "Ti", "Ti", "Ti", "V", "Ti", "Ti", "Ti", "Ti", "Ti", "Ti", "Ti", "Ti", "Ti", "Ti", "Ti", "Ti", "Ti", "Ti", "Ti", "Ti", "Ti", "Ti", "Ti", "Ti", "Ti", "Ti", "Ti", "Ti", "Ti", "Ti", "Ti"], "cell": [[8.8053, 0.0, 0.0], [-1.46755, 5.287906, 0.0], [-0.073378, 0.969449, 31.313173]], "positions": [[3.439639, 5.41003, 23.622882], [3.464582, 1.709362, 25.510685], [1.942975, 4.21535, 25.81202], [0.541107, 2.945104, 27.955808], [3.461895, 5.735988, 27.912359], [2.012935, 4.253838, 30.086318], [0.534614, 1.727299, 30.355824], [3.543534, 4.532474, 0.993244], [2.081464, 1.995378, 1.273972], [0.610287, 0.520183, 3.417336], [3.547901, 3.311222, 3.382798], [2.077173, 2.059816, 5.492753], [3.54534, 4.566756, 5.811242], [0.609805, 0.862345, 7.713577], [2.044077, 2.904529, 23.303857], [0.582226, 1.334106, 21.419426], [3.560393, 4.157345, 21.048431], [2.071515, 2.528679, 19.215188], [2.076444, 5.373564, 18.841005], [3.551762, 3.74773, 16.991921], [2.082622, 1.306415, 16.614041], [2.074334, 4.956269, 14.757324], [0.606465, 2.514526, 14.381429], [2.077848, 0.883591, 12.527825], [2.077627, 3.728776, 12.15989], [0.608225, 2.101586, 10.296497], [3.543554, 4.939392, 9.938866], [2.07712, 3.331117, 8.051974], [6.444486, 5.402806, 23.646323], [6.418219, 1.68623, 25.52899], [4.931531, 4.202864, 25.85463], [3.448952, 2.947277, 27.948115], [6.407186, 5.735904, 27.92114], [4.936313, 4.257936, 30.063928], [3.48022, 1.725581, 30.346103], [6.483039, 4.530059, 0.991018], [5.012746, 2.00327, 1.262459], [3.548691, 0.520607, 3.418323], [6.47965, 3.31301, 3.383056], [5.013805, 2.059531, 5.49646], [6.479496, 4.568175, 5.811725], [3.544757, 0.861812, 7.711725], [5.011617, 2.959593, 23.305201], [3.543813, 1.327744, 21.436818], [6.496046, 4.15305, 21.071927], [5.013569, 2.529971, 19.205289], [5.029686, 5.384336, 18.84621], [6.477445, 3.742462, 16.984317], [5.012823, 1.301822, 16.60916], [5.013187, 4.957718, 14.753562], [3.542532, 2.51662, 14.391101], [5.011098, 0.884417, 12.5322], [5.008586, 3.726801, 12.158348], [3.542317, 2.10073, 10.292894], [6.479564, 4.939024, 9.936046], [5.011228, 3.330939, 8.053952], [0.456397, 5.4221, 23.581811], [0.594371, 1.642035, 25.570649], [-0.9178, 4.172676, 25.865922], [6.395869, 2.941036, 27.962569], [0.538213, 5.725627, 27.972102], [-0.942283, 4.256491, 30.075196], [6.40668, 1.723988, 30.356948], [0.612583, 4.526745, 0.982426], [7.949438, 2.000198, 1.268325], [6.480084, 0.522357, 3.416354], [0.610905, 3.313161, 3.380989], [7.948167, 2.060453, 5.49299], [0.609407, 4.567375, 5.811025], [6.478431, 0.8614, 7.713416], [7.963891, 2.933205, 23.316952], [6.462626, 1.313299, 21.451096], [0.633561, 4.174891, 21.093571], [7.958797, 2.542045, 19.210273], [-0.849643, 5.378366, 18.830637], [0.61093, 3.744844, 16.974132], [7.947077, 1.301371, 16.614243], [-0.856447, 4.959166, 14.75934], [6.481521, 2.517499, 14.386123], [7.944038, 0.882093, 12.527696], [-0.860163, 3.72809, 12.161844], [6.479742, 2.101729, 10.294447], [0.607182, 4.938112, 9.936244], [-0.859163, 3.330426, 8.051137]]}}, {"cell": "clean Σ7(0001) twist boundary", "k_mesh": [5, 5, 1], "energy_eV": -210364.32520815844, "stress_GPa": [[0.4088, 0.0046, 0.0438], [0.0046, 0.4026, -0.0083], [0.0438, -0.0083, -0.0734]], "total_site_moment_bohr_magnetons": 0.0, "start_made_by": "relaxation in the learned potential PET-MAD", "start_angstrom": {"symbols": ["Ti", "Ti", "Ti", "Ti", "Ti", "Ti", "Ti", "Ti", "Ti", "Ti", "Ti", "Ti", "Ti", "Ti", "Ti", "Ti", "Ti", "Ti", "Ti", "Ti", "Ti", "Ti", "Ti", "Ti", "Ti", "Ti", "Ti", "Ti", "Ti", "Ti", "Ti", "Ti", "Ti", "Ti", "Ti", "Ti", "Ti", "Ti", "Ti", "Ti", "Ti", "Ti", "Ti", "Ti", "Ti", "Ti", "Ti", "Ti", "Ti", "Ti", "Ti", "Ti", "Ti", "Ti", "Ti", "Ti", "Ti", "Ti", "Ti", "Ti", "Ti", "Ti", "Ti", "Ti", "Ti", "Ti", "Ti", "Ti", "Ti", "Ti", "Ti", "Ti", "Ti", "Ti", "Ti", "Ti", "Ti", "Ti", "Ti", "Ti", "Ti", "Ti", "Ti", "Ti"], "cell": [[7.33775, 2.541871, 0.0], [1.46755, 7.625613, 0.0], [-0.807153, 4.109358, 27.962689]], "positions": [[0.026623, 4.550749, 22.176398], [5.825414, 6.242931, 24.492771], [1.443164, 7.153359, 22.154396], [-0.039264, 6.23098, 24.472934], [2.839313, 9.519885, 22.172895], [1.373653, 8.772107, 24.494245], [2.772875, 4.527202, 22.146873], [2.87773, 11.276286, 24.491378], [4.385766, 6.988224, 22.151148], [2.867953, 6.221687, 24.470263], [5.801226, 9.612466, 22.259482], [4.328165, 8.735731, 24.47146], [7.204472, 12.22364, 22.175711], [5.783534, 11.327519, 24.471704], [-0.05712, 4.52746, 26.816563], [8.087363, 9.731562, 1.180415], [1.414667, 7.071048, 26.822029], [0.752149, 2.10999, 1.174958], [2.874695, 9.606024, 26.821847], [2.220345, 4.650887, 1.187647], [4.339095, 12.153985, 26.8162], [3.68633, 7.198532, 1.180938], [4.343913, 7.060491, 26.81604], [3.691148, 2.105037, 1.180778], [5.809898, 9.608135, 26.809331], [5.155548, 4.652999, 1.175131], [7.278094, 12.149033, 26.82202], [6.615577, 7.187975, 1.174949], [2.20483, 8.016091, 3.504207], [8.003621, 9.708273, 5.82058], [2.246709, 2.931503, 3.525274], [0.825771, 2.035382, 5.821267], [3.702078, 5.523291, 3.525518], [2.229017, 4.646557, 5.737496], [5.16229, 8.037336, 3.526715], [3.644477, 7.270799, 5.84583], [5.152513, 2.982736, 3.5056], [5.257368, 9.73182, 5.850105], [6.65659, 5.486916, 3.502733], [5.19093, 4.739137, 5.824083], [8.069507, 8.028043, 3.524044], [6.587079, 7.105664, 5.842582], [1.187914, 5.883676, 19.805427], [6.852117, 8.249996, 17.506863], [4.00826, 4.930708, 19.802612], [2.271343, 4.645324, 17.484077], [0.864103, 8.848567, 19.831449], [6.462654, 11.196822, 17.506618], [3.422934, 7.851151, 19.801925], [1.804136, 7.528878, 17.486944], [6.150036, 6.64869, 19.827175], [4.536603, 6.490963, 17.485551], [3.073543, 10.793614, 19.823926], [-0.062819, 2.831692, 17.508059], [5.809677, 9.610839, 19.71884], [4.107738, 9.386911, 17.505388], [1.18703, 5.976793, 15.156475], [6.843214, 8.282229, 12.840503], [3.912207, 4.888755, 15.156302], [2.230226, 4.648986, 12.827987], [8.110665, 11.428146, 15.162122], [6.428339, 11.178031, 12.840684], [3.492051, 7.798444, 15.161759], [1.814521, 7.558761, 12.834696], [6.215722, 6.700261, 15.162282], [4.538192, 6.460579, 12.835219], [1.601905, 3.080992, 15.156294], [-0.080422, 2.830876, 12.834856], [5.800017, 9.610037, 15.168991], [4.118037, 9.370268, 12.840676], [1.178126, 6.009026, 10.490115], [6.842329, 8.375347, 8.191551], [3.922505, 4.872112, 10.49159], [2.220566, 4.648183, 8.278138], [8.093062, 11.42733, 10.488919], [4.9567, 3.465408, 8.173052], [3.493641, 7.768059, 10.511427], [1.880207, 7.610332, 8.169803], [6.226108, 6.730145, 10.510034], [4.607309, 6.407872, 8.195053], [1.567589, 3.0622, 10.49036], [7.16614, 5.410455, 8.165529], [5.7589, 9.613698, 10.512901], [4.021983, 9.328314, 8.194366]]}, "relaxed_by_dft_angstrom": {"symbols": ["Ti", "Ti", "Ti", "Ti", "Ti", "Ti", "Ti", "Ti", "Ti", "Ti", "Ti", "Ti", "Ti", "Ti", "Ti", "Ti", "Ti", "Ti", "Ti", "Ti", "Ti", "Ti", "Ti", "Ti", "Ti", "Ti", "Ti", "Ti", "Ti", "Ti", "Ti", "Ti", "Ti", "Ti", "Ti", "Ti", "Ti", "Ti", "Ti", "Ti", "Ti", "Ti", "Ti", "Ti", "Ti", "Ti", "Ti", "Ti", "Ti", "Ti", "Ti", "Ti", "Ti", "Ti", "Ti", "Ti", "Ti", "Ti", "Ti", "Ti", "Ti", "Ti", "Ti", "Ti", "Ti", "Ti", "Ti", "Ti", "Ti", "Ti", "Ti", "Ti", "Ti", "Ti", "Ti", "Ti", "Ti", "Ti", "Ti", "Ti", "Ti", "Ti", "Ti", "Ti"], "cell": [[7.33775, 2.541871, 0.0], [1.46755, 7.625613, 0.0], [-0.807153, 4.109358, 27.962689]], "positions": [[0.007538, 4.531087, 22.194856], [5.830472, 6.239214, 24.503041], [1.451933, 7.139139, 22.212168], [-0.025719, 6.205534, 24.46635], [2.840224, 9.545436, 22.193443], [1.378052, 8.770845, 24.504069], [2.784829, 4.533236, 22.210653], [2.882158, 11.272352, 24.502992], [4.376082, 6.989799, 22.211891], [2.869798, 6.218972, 24.490351], [5.806058, 9.609981, 22.290383], [4.308313, 8.737464, 24.465899], [7.233891, 12.211301, 22.194242], [5.804477, 11.345759, 24.466899], [-0.050602, 4.526741, 26.825124], [8.080845, 9.732282, 1.171854], [1.408092, 7.073894, 26.839852], [0.749481, 2.105907, 1.159146], [2.868053, 9.599207, 26.83786], [2.221505, 4.652288, 1.194995], [4.342495, 12.149384, 26.834923], [3.684075, 7.195319, 1.170644], [4.346168, 7.063703, 26.826334], [3.687748, 2.109639, 1.162055], [5.808738, 9.606734, 26.801983], [5.16219, 4.659815, 1.159118], [7.280762, 12.153115, 26.837832], [6.622151, 7.185128, 1.157126], [2.199771, 8.019809, 3.493937], [8.022705, 9.727936, 5.802122], [2.225766, 2.913264, 3.530079], [0.796352, 2.047722, 5.802736], [3.72193, 5.521559, 3.531079], [2.224185, 4.649041, 5.706595], [5.160445, 8.040051, 3.506627], [3.654161, 7.269223, 5.785087], [5.148085, 2.986671, 3.493986], [5.245414, 9.725786, 5.786325], [6.652191, 5.488178, 3.492909], [5.190019, 4.713587, 5.803535], [8.055962, 8.053489, 3.530628], [6.578311, 7.119883, 5.78481], [1.196551, 5.907739, 19.784879], [6.871194, 8.244237, 17.512423], [3.976363, 4.930169, 19.78408], [2.26679, 4.645786, 17.474254], [0.855242, 8.858607, 19.767669], [6.449977, 11.221532, 17.511423], [3.433357, 7.825809, 19.783466], [1.798564, 7.526868, 17.47533], [6.159613, 6.646559, 19.766432], [4.530526, 6.489388, 17.475281], [3.060123, 10.783664, 19.766154], [-0.06554, 2.829856, 17.487971], [5.804268, 9.610326, 19.68794], [4.085717, 9.368309, 17.511972], [1.190667, 5.967999, 15.140462], [6.839576, 8.291023, 12.856516], [3.911244, 4.893536, 15.140491], [2.229669, 4.650717, 12.820639], [8.1058, 11.425136, 15.143399], [6.421177, 11.177827, 12.858508], [3.485732, 7.800195, 15.153199], [1.815423, 7.554941, 12.844989], [6.21482, 6.704081, 15.151989], [4.544511, 6.458828, 12.843779], [1.609066, 3.081195, 15.13847], [-0.075557, 2.833887, 12.853579], [5.800575, 9.608305, 15.176339], [4.118999, 9.365486, 12.856487], [1.159049, 6.014785, 10.484555], [6.833692, 8.351283, 8.212099], [3.944527, 4.890713, 10.485006], [2.225975, 4.648697, 8.309038], [8.095783, 11.429166, 10.509007], [4.970121, 3.475358, 8.230824], [3.499718, 7.769634, 10.521697], [1.87063, 7.612464, 8.230546], [6.23168, 6.732154, 10.521648], [4.596886, 6.433213, 8.213512], [1.580266, 3.03749, 10.485555], [7.175001, 5.400415, 8.229309], [5.763454, 9.613237, 10.522724], [4.05388, 9.328853, 8.212898]]}}, {"cell": "Σ7(0001) twist boundary with one V", "site": "in place of one Ti, 0.1 Å from site 3, with like sites only 2.95 Å apart, 12 neighbours at 2.66–3.25 Å and the next at 3.84, +1.8 µB", "energy_from_the_grain_eV": -0.26, "dft_version": "0.2.0", "k_mesh": [5, 5, 1], "energy_eV": -210776.83041374327, "stress_GPa": [[0.5857, -0.0096, -0.0737], [-0.0096, 0.5758, -0.0118], [-0.0737, -0.0118, 0.0501]], "total_site_moment_bohr_magnetons": 0.47, "start_made_by": "relaxation in the learned potential PET-MAD", "start_angstrom": {"symbols": ["Ti", "Ti", "Ti", "Ti", "Ti", "Ti", "Ti", "Ti", "Ti", "Ti", "Ti", "Ti", "Ti", "Ti", "Ti", "Ti", "Ti", "Ti", "Ti", "Ti", "Ti", "Ti", "Ti", "Ti", "Ti", "Ti", "Ti", "Ti", "Ti", "Ti", "Ti", "Ti", "Ti", "Ti", "Ti", "Ti", "Ti", "Ti", "Ti", "Ti", "Ti", "Ti", "Ti", "Ti", "Ti", "Ti", "Ti", "Ti", "Ti", "Ti", "Ti", "Ti", "Ti", "Ti", "Ti", "Ti", "Ti", "Ti", "Ti", "Ti", "Ti", "Ti", "Ti", "Ti", "Ti", "Ti", "Ti", "Ti", "Ti", "Ti", "Ti", "V", "Ti", "Ti", "Ti", "Ti", "Ti", "Ti", "Ti", "Ti", "Ti", "Ti", "Ti", "Ti"], "cell": [[7.33775, 2.541871, 0.0], [1.46755, 7.625613, 0.0], [-0.807153, 4.109358, 27.962689]], "positions": [[-0.007241, 4.521472, 22.204751], [5.804485, 6.222281, 24.510152], [1.431631, 7.127156, 22.232528], [-0.051406, 6.189097, 24.476506], [2.819497, 9.537371, 22.190422], [1.354953, 8.756072, 24.517548], [2.773917, 4.519741, 22.21493], [2.858816, 11.255174, 24.511757], [4.360283, 6.967525, 22.203494], [2.846804, 6.200346, 24.501075], [5.784499, 9.593683, 22.296312], [4.281173, 8.716843, 24.472408], [7.214942, 12.194609, 22.205883], [5.779316, 11.324797, 24.479444], [-0.080894, 4.498021, 26.836005], [8.045557, 9.691873, 1.19105], [1.380834, 7.044436, 26.853552], [0.711437, 2.073165, 1.175258], [2.84095, 9.57275, 26.848658], [2.183143, 4.611041, 1.208733], [4.313724, 12.123515, 26.849074], [3.649013, 7.164946, 1.180766], [4.316963, 7.037306, 26.837818], [3.653018, 2.076639, 1.18551], [5.778852, 9.58059, 26.814742], [5.135073, 4.623781, 1.171995], [7.250896, 12.124815, 26.849101], [6.586218, 7.150896, 1.18348], [2.147422, 7.989416, 3.498215], [7.986541, 9.66466, 5.856209], [2.187424, 2.842807, 3.559149], [0.727294, 1.98693, 5.843243], [3.669026, 5.461462, 3.527783], [2.174863, 4.567439, 5.715258], [5.135613, 7.991439, 3.529726], [3.584099, 7.177311, 5.731281], [5.110065, 2.942377, 3.519129], [5.222445, 9.652516, 5.826137], [6.617859, 5.461685, 3.522926], [5.136297, 4.701872, 5.78528], [8.022811, 8.010681, 3.543958], [6.547706, 7.108007, 5.905885], [1.221344, 5.91734, 19.790298], [6.896584, 8.26357, 17.515661], [3.991347, 4.943056, 19.790969], [2.288907, 4.665849, 17.472406], [0.879329, 8.872218, 19.782331], [6.473415, 11.243495, 17.510863], [3.456551, 7.844991, 19.773612], [1.820497, 7.549177, 17.477684], [6.179499, 6.655162, 19.76211], [4.551394, 6.50977, 17.472405], [3.087767, 10.784465, 19.758331], [-0.042892, 2.847392, 17.487265], [5.831528, 9.62372, 19.688391], [4.11437, 9.38825, 17.50605], [1.225415, 5.997607, 15.136492], [6.880782, 8.329437, 12.862572], [3.943435, 4.923617, 15.134837], [2.274066, 4.699459, 12.809688], [8.134735, 11.455662, 15.139231], [6.448167, 11.219458, 12.839061], [3.514394, 7.830924, 15.144261], [1.842826, 7.5939, 12.838167], [6.243232, 6.735524, 15.150783], [4.582311, 6.491866, 12.830732], [1.641628, 3.113636, 15.130683], [-0.037142, 2.876649, 12.855193], [5.833134, 9.641959, 15.168741], [4.159234, 9.393793, 12.85325], [1.166612, 6.056978, 10.449244], [6.890928, 8.397321, 8.21977], [4.002885, 4.944527, 10.453874], [2.258977, 4.7188, 8.295644], [8.14474, 11.493491, 10.513763], [5.051275, 3.446155, 8.204947], [3.520256, 7.803881, 10.514618], [1.900986, 7.639626, 8.220859], [6.278466, 6.812006, 10.518878], [4.681488, 6.553389, 8.179041], [1.648969, 3.08951, 10.500899], [7.253891, 5.50016, 8.285397], [5.832321, 9.637973, 10.492144], [4.109295, 9.380286, 8.256685]]}, "relaxed_by_dft_angstrom": {"symbols": ["Ti", "Ti", "Ti", "Ti", "Ti", "Ti", "Ti", "Ti", "Ti", "Ti", "Ti", "Ti", "Ti", "Ti", "Ti", "Ti", "Ti", "Ti", "Ti", "Ti", "Ti", "Ti", "Ti", "Ti", "Ti", "Ti", "Ti", "Ti", "Ti", "Ti", "Ti", "Ti", "Ti", "Ti", "Ti", "Ti", "Ti", "Ti", "Ti", "Ti", "Ti", "Ti", "Ti", "Ti", "Ti", "Ti", "Ti", "Ti", "Ti", "Ti", "Ti", "Ti", "Ti", "Ti", "Ti", "Ti", "Ti", "Ti", "Ti", "Ti", "Ti", "Ti", "Ti", "Ti", "Ti", "Ti", "Ti", "Ti", "Ti", "Ti", "Ti", "V", "Ti", "Ti", "Ti", "Ti", "Ti", "Ti", "Ti", "Ti", "Ti", "Ti", "Ti", "Ti"], "cell": [[7.33775, 2.541871, 0.0], [1.46755, 7.625613, 0.0], [-0.807153, 4.109358, 27.962689]], "positions": [[-0.010732, 4.50906, 22.198515], [5.804426, 6.21807, 24.503942], [1.433336, 7.116372, 22.231474], [-0.049771, 6.183084, 24.473548], [2.820025, 9.529825, 22.188493], [1.35815, 8.749189, 24.513724], [2.774764, 4.50966, 22.21844], [2.858162, 11.250635, 24.507223], [4.355078, 6.961861, 22.206425], [2.852044, 6.195683, 24.493695], [5.783649, 9.582361, 22.295018], [4.283827, 8.714396, 24.473184], [7.21005, 12.18254, 22.208323], [5.780231, 11.315913, 24.478735], [-0.080545, 4.501025, 26.830431], [8.04992, 9.699719, 1.180201], [1.380853, 7.045804, 26.847362], [0.70627, 2.084605, 1.171869], [2.841592, 9.578494, 26.84532], [2.180109, 4.622702, 1.196137], [4.314383, 12.126464, 26.84541], [3.649938, 7.180452, 1.176517], [4.316993, 7.042172, 26.835434], [3.655299, 2.085626, 1.178545], [5.779671, 9.584697, 26.815758], [5.135345, 4.635899, 1.170282], [7.249982, 12.12893, 26.845251], [6.588933, 7.164302, 1.181376], [2.146131, 8.00942, 3.492713], [7.983488, 9.694973, 5.832876], [2.181816, 2.879106, 3.531965], [0.742187, 2.015697, 5.837661], [3.661289, 5.475244, 3.514134], [2.181109, 4.600489, 5.719392], [5.144714, 8.009058, 3.530191], [3.599123, 7.203335, 5.738433], [5.116536, 2.963265, 3.501508], [5.201315, 9.704499, 5.792409], [6.611267, 5.493331, 3.527862], [5.133482, 4.710818, 5.792028], [8.019633, 8.028106, 3.548205], [6.553862, 7.116281, 5.909321], [1.217721, 5.929963, 19.790994], [6.896894, 8.269557, 17.514339], [3.991856, 4.953584, 19.797625], [2.292515, 4.670043, 17.479252], [0.880716, 8.883308, 19.782494], [6.477717, 11.245712, 17.514804], [3.460152, 7.855676, 19.780178], [1.823143, 7.554143, 17.484015], [6.181717, 6.669459, 19.758255], [4.555505, 6.512349, 17.475063], [3.082346, 10.798324, 19.769226], [-0.039436, 2.850449, 17.495154], [5.829205, 9.637157, 19.693947], [4.117682, 9.394693, 17.509154], [1.224813, 5.994819, 15.150729], [6.883107, 8.316949, 12.845756], [3.945438, 4.91857, 15.142398], [2.278045, 4.681708, 12.82337], [8.137085, 11.451291, 15.144914], [6.455259, 11.206514, 12.853074], [3.515399, 7.823756, 15.15313], [1.85132, 7.585962, 12.839308], [6.245273, 6.732478, 15.155304], [4.581802, 6.484617, 12.832946], [1.641363, 3.107944, 15.137779], [-0.041448, 2.866341, 12.855175], [5.835022, 9.635324, 15.179329], [4.16071, 9.382642, 12.855107], [1.203174, 6.032118, 10.506179], [6.884299, 8.36833, 8.23181], [4.004178, 4.922132, 10.462673], [2.26498, 4.673734, 8.309713], [8.139639, 11.455881, 10.506892], [5.023188, 3.471891, 8.201711], [3.531794, 7.793893, 10.515331], [1.908931, 7.637768, 8.200215], [6.273922, 6.784159, 10.528613], [4.630304, 6.482661, 8.169964], [1.648055, 3.063638, 10.503698], [7.243239, 5.443187, 8.270195], [5.828704, 9.641075, 10.535044], [4.099599, 9.357628, 8.220776]]}}, {"cell": "Σ7(0001) twist boundary with one V", "site": "in place of one Ti, 0.0 Å from site 5, 12 neighbours at 2.82–2.97 Å and the next at 4.06, +1.8 µB", "energy_from_the_grain_eV": -0.123, "dft_version": "0.2.0", "k_mesh": [5, 5, 1], "energy_eV": -210776.6938111757, "stress_GPa": [[0.5747, 0.0179, 0.0351], [0.0179, 0.5798, -0.0057], [0.0351, -0.0057, 0.0936]], "total_site_moment_bohr_magnetons": 0.83, "start_made_by": "relaxation in the learned potential PET-MAD", "start_angstrom": {"symbols": ["Ti", "Ti", "Ti", "Ti", "Ti", "Ti", "Ti", "Ti", "Ti", "V", "Ti", "Ti", "Ti", "Ti", "Ti", "Ti", "Ti", "Ti", "Ti", "Ti", "Ti", "Ti", "Ti", "Ti", "Ti", "Ti", "Ti", "Ti", "Ti", "Ti", "Ti", "Ti", "Ti", "Ti", "Ti", "Ti", "Ti", "Ti", "Ti", "Ti", "Ti", "Ti", "Ti", "Ti", "Ti", "Ti", "Ti", "Ti", "Ti", "Ti", "Ti", "Ti", "Ti", "Ti", "Ti", "Ti", "Ti", "Ti", "Ti", "Ti", "Ti", "Ti", "Ti", "Ti", "Ti", "Ti", "Ti", "Ti", "Ti", "Ti", "Ti", "Ti", "Ti", "Ti", "Ti", "Ti", "Ti", "Ti", "Ti", "Ti", "Ti", "Ti", "Ti", "Ti"], "cell": [[7.33775, 2.541871, 0.0], [1.46755, 7.625613, 0.0], [-0.807153, 4.109358, 27.962689]], "positions": [[-0.017737, 4.531231, 22.203999], [5.796349, 6.238812, 24.510083], [1.48327, 7.123405, 22.266066], [0.021513, 6.201163, 24.47468], [2.844777, 9.566514, 22.199544], [1.39389, 8.75457, 24.515043], [2.781185, 4.568202, 22.256533], [2.88881, 11.308574, 24.509859], [4.34924, 6.966793, 22.256868], [2.864289, 6.226786, 24.487606], [5.804914, 9.614175, 22.32192], [4.268919, 8.706101, 24.471001], [7.249052, 12.195339, 22.202708], [5.784155, 11.404422, 24.473786], [-0.082633, 4.526454, 26.831319], [8.07018, 9.733543, 1.16864], [1.439022, 7.059928, 26.809936], [0.74471, 2.121409, 1.151395], [2.873424, 9.631393, 26.843925], [2.224335, 4.656731, 1.192755], [4.33681, 12.195356, 26.804031], [3.677363, 7.209831, 1.167708], [4.306281, 7.047253, 26.793354], [3.684255, 2.116125, 1.168023], [5.80391, 9.611987, 26.785471], [5.166573, 4.660298, 1.150524], [7.294405, 12.136632, 26.845693], [6.609091, 7.185694, 1.149775], [2.195504, 8.023345, 3.489852], [8.022441, 9.731702, 5.80335], [2.220962, 2.916348, 3.527905], [0.795945, 2.049624, 5.801376], [3.719811, 5.524565, 3.526793], [2.220945, 4.651636, 5.704347], [5.157492, 8.041677, 3.504116], [3.652704, 7.268586, 5.785635], [5.146935, 2.991408, 3.490794], [5.243885, 9.729021, 5.786436], [6.648671, 5.492339, 3.489642], [5.187735, 4.71547, 5.803023], [8.050698, 8.056104, 3.52725], [6.574759, 7.121077, 5.789231], [1.207396, 5.908676, 19.802708], [6.87794, 8.242687, 17.529209], [3.985094, 4.924538, 19.799774], [2.272751, 4.644106, 17.490044], [0.869007, 8.860173, 19.776143], [6.454651, 11.217471, 17.52648], [3.444522, 7.825483, 19.795618], [1.805723, 7.525036, 17.491688], [6.171195, 6.637507, 19.771102], [4.536261, 6.486674, 17.49107], [3.070391, 10.779656, 19.767595], [-0.059842, 2.826459, 17.499115], [5.81581, 9.605604, 19.708139], [4.094401, 9.364837, 17.526834], [1.197739, 5.966382, 15.151077], [6.846216, 8.289027, 12.865806], [3.919075, 4.893294, 15.150974], [2.236771, 4.647732, 12.830027], [8.113201, 11.423999, 15.152215], [6.427244, 11.175915, 12.866632], [3.492839, 7.799134, 15.162732], [1.821344, 7.551958, 12.854806], [6.222059, 6.704156, 15.160578], [4.550645, 6.456575, 12.852472], [1.617736, 3.080213, 15.146754], [-0.068242, 2.83094, 12.862002], [5.80859, 9.607387, 15.186044], [4.12528, 9.363026, 12.865216], [1.167293, 6.011003, 10.491623], [6.843337, 8.347726, 8.219353], [3.95169, 4.889578, 10.488842], [2.234694, 4.645028, 8.31107], [8.102482, 11.42582, 10.514094], [4.979213, 3.46994, 8.231149], [3.507134, 7.768974, 10.52791], [1.877943, 7.604989, 8.238705], [6.238896, 6.7301, 10.527527], [4.605218, 6.432067, 8.213069], [1.588001, 3.036205, 10.489984], [7.181441, 5.397149, 8.234468], [5.770283, 9.611376, 10.527576], [4.060617, 9.324387, 8.214733]]}, "relaxed_by_dft_angstrom": {"symbols": ["Ti", "Ti", "Ti", "Ti", "Ti", "Ti", "Ti", "Ti", "Ti", "V", "Ti", "Ti", "Ti", "Ti", "Ti", "Ti", "Ti", "Ti", "Ti", "Ti", "Ti", "Ti", "Ti", "Ti", "Ti", "Ti", "Ti", "Ti", "Ti", "Ti", "Ti", "Ti", "Ti", "Ti", "Ti", "Ti", "Ti", "Ti", "Ti", "Ti", "Ti", "Ti", "Ti", "Ti", "Ti", "Ti", "Ti", "Ti", "Ti", "Ti", "Ti", "Ti", "Ti", "Ti", "Ti", "Ti", "Ti", "Ti", "Ti", "Ti", "Ti", "Ti", "Ti", "Ti", "Ti", "Ti", "Ti", "Ti", "Ti", "Ti", "Ti", "Ti", "Ti", "Ti", "Ti", "Ti", "Ti", "Ti", "Ti", "Ti", "Ti", "Ti", "Ti", "Ti"], "cell": [[7.33775, 2.541871, 0.0], [1.46755, 7.625613, 0.0], [-0.807153, 4.109358, 27.962689]], "positions": [[-0.006305, 4.527985, 22.190449], [5.827129, 6.229355, 24.507839], [1.464178, 7.139875, 22.237504], [-0.014445, 6.192859, 24.477163], [2.84325, 9.562898, 22.187855], [1.387914, 8.775976, 24.509427], [2.780656, 4.545166, 22.232777], [2.874246, 11.283734, 24.507654], [4.371032, 6.979489, 22.238567], [2.859968, 6.22078, 24.510324], [5.805612, 9.61224, 22.309999], [4.284262, 8.735385, 24.475984], [7.248962, 12.202646, 22.186403], [5.810072, 11.37261, 24.475268], [-0.06665, 4.526725, 26.826974], [8.074816, 9.734208, 1.171923], [1.422683, 7.069288, 26.824109], [0.747063, 2.117593, 1.15811], [2.870633, 9.617534, 26.840462], [2.221758, 4.652949, 1.195467], [4.341598, 12.171733, 26.817966], [3.681131, 7.202929, 1.170047], [4.328313, 7.055391, 26.809353], [3.685451, 2.113234, 1.15774], [5.80602, 9.61036, 26.789666], [5.165597, 4.657534, 1.157371], [7.291353, 12.143871, 26.840902], [6.61149, 7.184838, 1.154946], [2.196251, 8.024539, 3.493971], [8.020949, 9.731729, 5.80748], [2.220977, 2.917641, 3.532226], [0.793688, 2.052042, 5.807507], [3.718375, 5.524287, 3.528483], [2.21965, 4.653449, 5.709087], [5.157858, 8.040372, 3.51224], [3.651685, 7.271129, 5.78671], [5.14615, 2.990427, 3.496536], [5.240629, 9.72939, 5.782007], [6.649166, 5.492643, 3.494836], [5.18425, 4.717627, 5.806032], [8.051523, 8.055758, 3.528879], [6.573821, 7.124618, 5.789247], [1.20514, 5.912377, 19.80483], [6.87662, 8.248596, 17.523759], [3.97528, 4.927678, 19.802168], [2.270758, 4.645887, 17.487594], [0.859321, 8.859415, 19.777799], [6.451514, 11.215843, 17.521871], [3.442854, 7.81941, 19.80364], [1.80743, 7.526167, 17.490139], [6.166603, 6.643436, 19.779447], [4.536801, 6.486327, 17.489681], [3.063793, 10.780944, 19.776605], [-0.060413, 2.829354, 17.499591], [5.809801, 9.609039, 19.70906], [4.0968, 9.365084, 17.523459], [1.196815, 5.967287, 15.151574], [6.847041, 8.28909, 12.862942], [3.918487, 4.892192, 15.151216], [2.237474, 4.648941, 12.830257], [8.111354, 11.42228, 15.153331], [6.428317, 11.177141, 12.864916], [3.491588, 7.798694, 15.163942], [1.822848, 7.553988, 12.853409], [6.2202, 6.704625, 15.162106], [4.551045, 6.458409, 12.851651], [1.616748, 3.079506, 15.14843], [-0.069112, 2.833379, 12.86244], [5.806746, 9.607036, 15.183604], [4.125551, 9.36416, 12.86274], [1.169679, 6.012051, 10.491914], [6.844629, 8.3485, 8.217448], [3.951397, 4.888349, 10.491368], [2.235204, 4.646532, 8.311139], [8.102953, 11.426833, 10.510537], [4.98032, 3.47367, 8.23186], [3.506579, 7.768988, 10.526315], [1.876233, 7.609868, 8.235026], [6.238571, 6.730249, 10.526446], [4.602956, 6.432011, 8.214833], [1.587896, 3.038047, 10.491778], [7.182644, 5.397461, 8.236006], [5.771762, 9.612669, 10.526197], [4.061898, 9.328262, 8.214393]]}}, {"cell": "Σ7(0001) twist boundary with one V", "site": "in place of one Ti, 0.0 Å from site 6, with like sites only 2.92 Å apart, 12 neighbours at 2.80–2.98 Å and the next at 4.07, +1.7 µB", "energy_from_the_grain_eV": -0.096, "dft_version": "0.2.0", "k_mesh": [5, 5, 1], "energy_eV": -210776.66622175087, "stress_GPa": [[0.5707, -0.0185, 0.1004], [-0.0185, 0.6188, -0.016], [0.1004, -0.016, 0.0771]], "total_site_moment_bohr_magnetons": 1.07, "start_made_by": "relaxation in the learned potential PET-MAD", "start_angstrom": {"symbols": ["Ti", "Ti", "Ti", "Ti", "Ti", "Ti", "Ti", "Ti", "Ti", "Ti", "Ti", "Ti", "Ti", "Ti", "Ti", "Ti", "Ti", "Ti", "Ti", "Ti", "Ti", "Ti", "Ti", "Ti", "Ti", "Ti", "Ti", "Ti", "Ti", "Ti", "Ti", "Ti", "Ti", "Ti", "Ti", "Ti", "Ti", "Ti", "Ti", "Ti", "Ti", "Ti", "Ti", "Ti", "Ti", "Ti", "Ti", "Ti", "Ti", "Ti", "Ti", "Ti", "Ti", "Ti", "Ti", "Ti", "Ti", "Ti", "Ti", "Ti", "Ti", "Ti", "Ti", "Ti", "Ti", "Ti", "Ti", "Ti", "Ti", "Ti", "Ti", "Ti", "Ti", "Ti", "Ti", "Ti", "Ti", "Ti", "Ti", "Ti", "Ti", "Ti", "V", "Ti"], "cell": [[7.33775, 2.541871, 0.0], [1.46755, 7.625613, 0.0], [-0.807153, 4.109358, 27.962689]], "positions": [[0.011371, 4.528751, 22.197269], [5.836806, 6.234806, 24.508232], [1.458445, 7.136754, 22.214808], [-0.018571, 6.201515, 24.471359], [2.846384, 9.54124, 22.194125], [1.384639, 8.767534, 24.509376], [2.789756, 4.530391, 22.213776], [2.889704, 11.267878, 24.508836], [4.382315, 6.985258, 22.211263], [2.876014, 6.214993, 24.497129], [5.812549, 9.608287, 22.293383], [4.315602, 8.732577, 24.471598], [7.239253, 12.209928, 22.195854], [5.81157, 11.342279, 24.472157], [-0.037619, 4.516464, 26.832185], [8.096879, 9.719707, 1.181002], [1.421344, 7.063972, 26.846847], [0.768593, 2.09385, 1.170449], [2.881844, 9.589203, 26.844991], [2.241795, 4.639621, 1.204707], [4.35533, 12.139785, 26.842907], [3.702517, 7.181676, 1.181681], [4.358857, 7.053787, 26.834585], [3.706034, 2.097202, 1.175601], [5.821551, 9.596302, 26.809232], [5.182368, 4.644789, 1.172364], [7.293727, 12.142708, 26.844893], [6.639895, 7.170095, 1.165895], [2.223282, 7.998826, 3.503382], [8.050362, 9.691497, 5.802782], [2.248574, 2.888512, 3.541646], [0.817683, 2.031289, 5.826073], [3.75406, 5.499857, 3.545248], [2.262567, 4.619785, 5.710765], [5.185368, 8.024256, 3.520533], [3.680356, 7.241412, 5.785592], [5.168384, 2.966524, 3.519326], [5.272564, 9.693836, 5.820291], [6.674057, 5.465327, 3.506362], [5.235516, 4.681585, 5.839842], [8.083701, 8.030103, 3.538493], [6.616394, 7.098022, 5.792594], [1.198456, 5.911154, 19.783614], [6.867166, 8.250652, 17.511082], [3.978993, 4.934771, 19.782761], [2.259815, 4.652528, 17.47087], [0.859623, 8.861939, 19.766789], [6.44494, 11.231619, 17.509363], [3.434723, 7.82838, 19.780161], [1.793811, 7.535137, 17.470467], [6.164593, 6.648177, 19.765291], [4.526067, 6.498187, 17.471606], [3.065545, 10.784547, 19.765092], [-0.07122, 2.836564, 17.485247], [5.805567, 9.612835, 19.687385], [4.077642, 9.375836, 17.507832], [1.179248, 5.988369, 15.136357], [6.803455, 8.333711, 12.833738], [3.898849, 4.903866, 15.135671], [2.19338, 4.683913, 12.823832], [8.093165, 11.444185, 15.136388], [6.393849, 11.161698, 12.837709], [3.484767, 7.813861, 15.145703], [1.823051, 7.584227, 12.844766], [6.213093, 6.71835, 15.144146], [4.531394, 6.451269, 12.844671], [1.599788, 3.089139, 15.13081], [-0.08798, 2.851163, 12.841805], [5.791513, 9.622808, 15.185201], [4.140911, 9.389546, 12.823076], [1.10607, 6.064501, 10.489908], [6.772377, 8.388447, 8.255189], [3.907873, 4.873111, 10.493916], [2.162183, 4.710013, 8.305852], [8.052859, 11.42778, 10.51897], [4.912162, 3.463486, 8.320305], [3.507747, 7.806228, 10.523391], [1.870129, 7.658901, 8.21652], [6.20673, 6.790927, 10.522266], [4.574102, 6.422838, 8.224813], [1.604125, 3.056164, 10.491834], [7.156779, 5.41065, 8.239244], [5.754652, 9.618085, 10.548796], [4.069074, 9.372853, 8.263058]]}, "relaxed_by_dft_angstrom": {"symbols": ["Ti", "Ti", "Ti", "Ti", "Ti", "Ti", "Ti", "Ti", "Ti", "Ti", "Ti", "Ti", "Ti", "Ti", "Ti", "Ti", "Ti", "Ti", "Ti", "Ti", "Ti", "Ti", "Ti", "Ti", "Ti", "Ti", "Ti", "Ti", "Ti", "Ti", "Ti", "Ti", "Ti", "Ti", "Ti", "Ti", "Ti", "Ti", "Ti", "Ti", "Ti", "Ti", "Ti", "Ti", "Ti", "Ti", "Ti", "Ti", "Ti", "Ti", "Ti", "Ti", "Ti", "Ti", "Ti", "Ti", "Ti", "Ti", "Ti", "Ti", "Ti", "Ti", "Ti", "Ti", "Ti", "Ti", "Ti", "Ti", "Ti", "Ti", "Ti", "Ti", "Ti", "Ti", "Ti", "Ti", "Ti", "Ti", "Ti", "Ti", "Ti", "Ti", "V", "Ti"], "cell": [[7.33775, 2.541871, 0.0], [1.46755, 7.625613, 0.0], [-0.807153, 4.109358, 27.962689]], "positions": [[0.016496, 4.520716, 22.193091], [5.842308, 6.230149, 24.505907], [1.466014, 7.131319, 22.2148], [-0.01313, 6.196372, 24.471334], [2.85421, 9.538011, 22.198563], [1.390854, 8.760905, 24.507755], [2.79721, 4.52441, 22.221069], [2.893501, 11.264436, 24.509829], [4.384528, 6.982676, 22.213153], [2.882836, 6.212107, 24.49239], [5.8189, 9.599685, 22.29228], [4.323713, 8.729268, 24.473242], [7.242465, 12.201459, 22.197924], [5.816539, 11.33434, 24.472817], [-0.037425, 4.516576, 26.831794], [8.096598, 9.722419, 1.181862], [1.42323, 7.063471, 26.845321], [0.768019, 2.096306, 1.168806], [2.884328, 9.59032, 26.844777], [2.23973, 4.641625, 1.201131], [4.356775, 12.140559, 26.842279], [3.70128, 7.185477, 1.179466], [4.361253, 7.053756, 26.834023], [3.704371, 2.100434, 1.177399], [5.824446, 9.597713, 26.810493], [5.179837, 4.647004, 1.170823], [7.295163, 12.144076, 26.844421], [6.637672, 7.174026, 1.169111], [2.221626, 8.007856, 3.504206], [8.04186, 9.70808, 5.809336], [2.24842, 2.904778, 3.535978], [0.820945, 2.041044, 5.817836], [3.748634, 5.509159, 3.538354], [2.254604, 4.638538, 5.715407], [5.181481, 8.037929, 3.519132], [3.681944, 7.255245, 5.791127], [5.164419, 2.974778, 3.509301], [5.272899, 9.710092, 5.825718], [6.668643, 5.475025, 3.501136], [5.223713, 4.692762, 5.838391], [8.081508, 8.037536, 3.535932], [6.611402, 7.102364, 5.801008], [1.187099, 5.917755, 19.784544], [6.861644, 8.25322, 17.51266], [3.968997, 4.940467, 19.790807], [2.258768, 4.652592, 17.476108], [0.851655, 8.869967, 19.766534], [6.444563, 11.234403, 17.512584], [3.429874, 7.834112, 19.788399], [1.79057, 7.538744, 17.474987], [6.155579, 6.65704, 19.765458], [4.522785, 6.497749, 17.47367], [3.050297, 10.794576, 19.775473], [-0.071197, 2.840719, 17.491293], [5.796766, 9.622932, 19.688575], [4.076142, 9.379145, 17.514024], [1.179214, 5.980807, 15.144561], [6.818917, 8.315168, 12.846543], [3.899589, 4.901366, 15.139249], [2.202555, 4.672721, 12.820604], [8.091831, 11.440344, 15.139674], [6.404809, 11.170542, 12.843164], [3.480419, 7.810435, 15.153408], [1.818733, 7.571264, 12.845648], [6.208624, 6.715717, 15.149588], [4.532765, 6.460293, 12.840519], [1.59478, 3.08712, 15.137773], [-0.090118, 2.848715, 12.837347], [5.790572, 9.621833, 15.17048], [4.118487, 9.382551, 12.846144], [1.129105, 6.056349, 10.492704], [6.79522, 8.373792, 8.223211], [3.904947, 4.892687, 10.499737], [2.187275, 4.683198, 8.306153], [8.092329, 11.43248, 10.515028], [4.940117, 3.460549, 8.278193], [3.488861, 7.778856, 10.520309], [1.87595, 7.639035, 8.213323], [6.20447, 6.755671, 10.525611], [4.574766, 6.414373, 8.216463], [1.577644, 3.070544, 10.494471], [7.162192, 5.408055, 8.228129], [5.731007, 9.614662, 10.563681], [4.050465, 9.357245, 8.239375]]}}], "run_times": ["r²SCAN lattice constants in the DFT code (2 atoms): 86 s on 16 vCPUs (Intel Xeon).", "r²SCAN equation of state in the DFT code (2 atoms): 23 s on 16 vCPUs (Intel Xeon).", "vibrations with the learned potential PET-MAD (96 atoms): 45 s on 16 vCPUs (AMD EPYC).", "search for sites, and vibrations, with the learned potential PET-MAD, 4 runs (84 to 112 atoms): 84 to 434 s each on 16 vCPUs (AMD EPYC, Intel Xeon).", "r²SCAN relaxation, 4 runs (84 to 112 atoms): 31 to 305 s each on 16 vCPUs (AMD EPYC).", "r²SCAN relaxation, 10 runs (84 to 112 atoms): 389 to 1,621 s each on 60 vCPUs (AMD EPYC).", "search for the boundary's structure with the learned potential PET-MAD, 3 runs (84 to 112 atoms): 113 to 236 s each on 16 vCPUs (AMD EPYC, Intel Xeon)."]}